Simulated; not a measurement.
{"series": "dissociative adsorption, as the reaction changes (crystal: Si; face: (110); cover of the other sites: H; at two bonded surface atoms (bare Si and bare Si))", "what_changes": "the reaction", "about": "These values are gathered from the members' own records, and the series may have further members that aren't given here. A pair of members is compared in the methods that have both. The methods disagree on it if two put it in opposite orders, each by more than any stated margin, and it's otherwise too close to tell if one is within that margin. Signs are counted likewise. A percentage is null where the mean size is within the margin. Agreement between methods doesn't show that they're right.", "quantities": [{"quantity": "the barrier from the lowest earlier minimum on the surface to the saddle, in eV", "methods_and_checks": [{"for": ["Al(CH₃)₃(g) → Al(CH₃)₂* + CH₃*", "AlCl₃(g) → AlCl₂* + Cl*", "AsCl₃(g) → AsCl₂* + Cl*", "AsH₂C(CH₃)₃(g) → AsHC(CH₃)₃* + H*", "AsH₃(g) → AsH₂* + H*", "B(CH₃)₃(g) → B(CH₃)₂* + CH₃*", "BCl₃(g) → BCl₂* + Cl*", "BH₃(g) → BH₂* + H*", "B₂H₆(g) → BH₃* + BH₃(g)", "Ga(CH₃)₃(g) → Ga(CH₃)₂* + CH₃*", "Ga(C₂H₅)₃(g) → Ga(C₂H₅)₂* + C₂H₅*", "GaCl₃(g) → GaCl₂* + Cl*", "GeCl₄(g) → GeCl₃* + Cl*", "GeH₃CH₃(g) → GeH₂CH₃* + H*", "GeH₃Cl(g) → GeH₃* + Cl*", "GeH₃C₄H₉(g) → GeH₂C₄H₉* + H*", "GeH₄(g) → GeH₃* + H*", "Ge₂H₆(g) → GeH₃* + GeH₃*", "Ge₂H₆(g) → Ge₂H₅* + H*", "H₂O(g) → OH* + H*", "H₂S(g) → SH* + H*", "H₂Se(g) → SeH* + H*", "In(CH₃)₃(g) → In(CH₃)₂* + CH₃*", "InCl₃(g) → InCl₂* + Cl*", "NH₃(g) → NH₂* + H*", "P(SiH₃)₃(g) → P(SiH₃)₂* + SiH₃*", "PCl₃(g) → PCl₂* + Cl*", "PH₂C(CH₃)₃(g) → PHC(CH₃)₃* + H*", "PH₃(g) → PH₂* + H*", "Sb(CH₃)₃(g) → Sb(CH₃)₂* + CH₃*", "SbCl₃(g) → SbCl₂* + Cl*", "SbH₃(g) → SbH₂* + H*", "SiCl₄(g) → SiCl₃* + Cl*", "SiHCl₃(g) → SiCl₃* + H*", "SiHCl₃(g) → SiHCl₂* + Cl*", "SiH₂Cl₂(g) → SiHCl₂* + H*", "SiH₂Cl₂(g) → SiH₂Cl* + Cl*", "SiH₂I₂(g) → SiH₂I* + I*", "SiH₃CH₃(g) → SiH₂CH₃* + H*", "SiH₃CH₃(g) → SiH₃* + CH₃*", "SiH₃Cl(g) → SiH₂Cl* + H*", "SiH₃Cl(g) → SiH₃* + Cl*", "SiH₄(g) → SiH₃* + H*", "Si₂H₆(g) → SiH₃* + SiH₃*", "Si₂H₆(g) → Si₂H₅* + H*", "Si₃H₈(g) → SiH(SiH₃)₂* + H*", "Si₃H₈(g) → Si₂H₅* + SiH₃*", "Si₄H₁₀(g) → Si₂H₅* + Si₂H₅*", "SnCl₄(g) → SnCl₃* + Cl*", "SnH₄(g) → SnH₃* + H*"], "about": "Plane-wave PAW DFT on slabs in the DFT code, with no zero-point terms. A learned potential proposed the structures, r²SCAN+rVV10 converged them, and any other method is a single point on those. This sort of step missed our check against measurements. Against 3 measured activation energies of hydrides' and HCl's sticking on Si(001) and Ge(001), with zero-point terms added and the lowest of our mechanisms for each, r²SCAN+rVV10 was off by 0.33 eV on average (98% of their mean size), and too low in each. On the same structures the error was 0.26 eV (77%) in HSE06-D3(BJ), 0.21 eV (62%) in rev-vdW-DF2, 0.19 eV (57%) in RPBE. An apparent activation energy of sticking is only a rough measure of the saddle's energy from the gas. RPBE has no dispersion term, so can put a state that dispersion binds, as it does a large adsorbed molecule, far too high. The methods' agreement is therefore also counted without it. A value “on a cluster” is a hybrid's on the slab, corrected to the named method on a cluster that is cut from it, and so isn't independent of that hybrid's."}, {"for": ["PH₂C(CH₃)₃(g) → PH₂* + C(CH₃)₃*"], "about": "Plane-wave PAW DFT on slabs in the DFT code, with no zero-point terms. A learned potential proposed the structures, r²SCAN+rVV10 converged them, and any other method is a single point on those. This sort of step missed our check against measurements. Against 3 measured activation energies of hydrides' and HCl's sticking on Si(001) and Ge(001), with zero-point terms added and the lowest of our mechanisms for each, r²SCAN+rVV10 was off by 0.33 eV on average (98% of their mean size), and too low in each. On the same structures the error was 0.26 eV (77%) in HSE06-D3(BJ), 0.21 eV (62%) in rev-vdW-DF2, 0.19 eV (57%) in RPBE. An apparent activation energy of sticking is only a rough measure of the saddle's energy from the gas. RPBE has no dispersion term, so can put a state that dispersion binds, as it does a large adsorbed molecule, far too high. The methods' agreement is therefore also counted without it."}], "members": [{"member": "Al(CH₃)₃(g) → Al(CH₃)₂* + CH₃*", "note": "Its own record lists a doubt. Its saddle is very loose, or another motion's.", "r²SCAN+rVV10": 0.02, "CCSD(T) on a cluster": 0.02, "HSE06-D3(BJ)": 0.0, "rev-vdW-DF2": 0.02, "RPBE": 0.05, "ωB97M-V on a cluster": 0.0}, {"member": "AlCl₃(g) → AlCl₂* + Cl*", "note": "Its own record lists a doubt. Its path starts with one bond already parted, for which no saddle was located.", "r²SCAN+rVV10": 0.05, "CCSD(T) on a cluster": 0.03, "HSE06-D3(BJ)": 0.04, "rev-vdW-DF2": 0.02, "RPBE": 0.02, "ωB97M-V on a cluster": 0.04}, {"member": "AsCl₃(g) → AsCl₂* + Cl*", "note": "A path with no barrier was found."}, {"member": "AsH₂C(CH₃)₃(g) → AsHC(CH₃)₃* + H*", "r²SCAN+rVV10": 0.53, "CCSD(T) on a cluster": 0.73, "HSE06-D3(BJ)": 0.64, "rev-vdW-DF2": 0.49, "RPBE": 0.42, "ωB97M-V on a cluster": 0.87}, {"member": "AsH₃(g) → AsH₂* + H*", "r²SCAN+rVV10": 0.48, "CCSD(T) on a cluster": 0.64, "HSE06-D3(BJ)": 0.52, "rev-vdW-DF2": 0.46, "RPBE": 0.44, "ωB97M-V on a cluster": 0.72}, {"member": "B(CH₃)₃(g) → B(CH₃)₂* + CH₃*", "r²SCAN+rVV10": 0.22, "CCSD(T) on a cluster": 0.31, "HSE06-D3(BJ)": 0.26, "rev-vdW-DF2": 0.29, "RPBE": 0.58, "ωB97M-V on a cluster": 0.3}, {"member": "BCl₃(g) → BCl₂* + Cl*", "note": "Its own record lists a doubt.", "r²SCAN+rVV10": 0.04, "CCSD(T) on a cluster": 0.1, "HSE06-D3(BJ)": 0.04, "rev-vdW-DF2": 0.03, "RPBE": 0.13, "ωB97M-V on a cluster": 0.06}, {"member": "BH₃(g) → BH₂* + H*", "note": "Its own record lists a doubt. Its path starts with one bond already parted, for which no saddle was located.", "r²SCAN+rVV10": 0.03, "CCSD(T) on a cluster": -0.01, "HSE06-D3(BJ)": 0.02, "rev-vdW-DF2": 0.03, "RPBE": 0.03, "ωB97M-V on a cluster": -0.01}, {"member": "B₂H₆(g) → BH₃* + BH₃(g)", "note": "Only a part of the step has a saddle."}, {"member": "Ga(CH₃)₃(g) → Ga(CH₃)₂* + CH₃*", "note": "Its own record lists a doubt. Its saddle is very loose, or another motion's.", "r²SCAN+rVV10": 0.03, "CCSD(T) on a cluster": 0.03, "HSE06-D3(BJ)": 0.01, "rev-vdW-DF2": 0.04, "RPBE": 0.09, "ωB97M-V on a cluster": 0.0}, {"member": "Ga(C₂H₅)₃(g) → Ga(C₂H₅)₂* + C₂H₅*", "note": "A path with no barrier was found."}, {"member": "GaCl₃(g) → GaCl₂* + Cl*", "note": "A path with no barrier was found."}, {"member": "GeCl₄(g) → GeCl₃* + Cl*", "r²SCAN+rVV10": 0.09, "CCSD(T) on a cluster": 0.23, "HSE06-D3(BJ)": 0.14, "rev-vdW-DF2": 0.05, "RPBE": 0.24, "ωB97M-V on a cluster": 0.18}, {"member": "GeH₃CH₃(g) → GeH₂CH₃* + H*", "r²SCAN+rVV10": 0.42, "CCSD(T) on a cluster": 0.51, "HSE06-D3(BJ)": 0.41, "rev-vdW-DF2": 0.44, "RPBE": 0.38, "ωB97M-V on a cluster": 0.52}, {"member": "GeH₃Cl(g) → GeH₃* + Cl*", "r²SCAN+rVV10": 0.08, "CCSD(T) on a cluster": 0.16, "HSE06-D3(BJ)": 0.07, "rev-vdW-DF2": 0.08, "RPBE": 0.08, "ωB97M-V on a cluster": 0.16}, {"member": "GeH₃C₄H₉(g) → GeH₂C₄H₉* + H*", "note": "Its own record lists a doubt.", "r²SCAN+rVV10": 0.49, "CCSD(T) on a cluster": 0.71, "HSE06-D3(BJ)": 0.58, "rev-vdW-DF2": 0.43, "RPBE": 0.41, "ωB97M-V on a cluster": 0.8}, {"member": "GeH₄(g) → GeH₃* + H*", "r²SCAN+rVV10": 0.44, "CCSD(T) on a cluster": 0.55, "HSE06-D3(BJ)": 0.44, "rev-vdW-DF2": 0.47, "RPBE": 0.41, "ωB97M-V on a cluster": 0.55}, {"member": "Ge₂H₆(g) → GeH₃* + GeH₃*", "note": "Its own record lists a doubt.", "r²SCAN+rVV10": 0.43, "CCSD(T) on a cluster": 0.61, "HSE06-D3(BJ)": 0.46, "rev-vdW-DF2": 0.39, "RPBE": 0.44, "ωB97M-V on a cluster": 0.62}, {"member": "Ge₂H₆(g) → Ge₂H₅* + H*", "note": "Its own record lists a doubt.", "r²SCAN+rVV10": 0.36, "CCSD(T) on a cluster": 0.58, "HSE06-D3(BJ)": 0.42, "rev-vdW-DF2": 0.3, "RPBE": 0.27, "ωB97M-V on a cluster": 0.68}, {"member": "H₂O(g) → OH* + H*", "r²SCAN+rVV10": 0.52, "CCSD(T) on a cluster": 0.69, "HSE06-D3(BJ)": 0.62, "rev-vdW-DF2": 0.54, "RPBE": 0.53, "ωB97M-V on a cluster": 0.74}, {"member": "H₂S(g) → SH* + H*", "r²SCAN+rVV10": 0.15, "CCSD(T) on a cluster": 0.29, "HSE06-D3(BJ)": 0.2, "rev-vdW-DF2": 0.17, "RPBE": 0.13, "ωB97M-V on a cluster": 0.34}, {"member": "H₂Se(g) → SeH* + H*", "r²SCAN+rVV10": 0.05, "CCSD(T) on a cluster": 0.13, "HSE06-D3(BJ)": 0.07, "rev-vdW-DF2": 0.06, "RPBE": 0.04, "ωB97M-V on a cluster": 0.17}, {"member": "In(CH₃)₃(g) → In(CH₃)₂* + CH₃*", "note": "A path with no barrier was found."}, {"member": "InCl₃(g) → InCl₂* + Cl*", "note": "A path with no barrier was found."}, {"member": "NH₃(g) → NH₂* + H*", "r²SCAN+rVV10": 1.02, "CCSD(T) on a cluster": 1.22, "HSE06-D3(BJ)": 1.16, "rev-vdW-DF2": 1.01, "RPBE": 1.0, "ωB97M-V on a cluster": 1.28}, {"member": "P(SiH₃)₃(g) → P(SiH₃)₂* + SiH₃*", "r²SCAN+rVV10": 0.1, "CCSD(T) on a cluster": 0.23, "HSE06-D3(BJ)": 0.18, "rev-vdW-DF2": 0.13, "RPBE": 0.08, "ωB97M-V on a cluster": 0.29}, {"member": "PCl₃(g) → PCl₂* + Cl*", "note": "A path with no barrier was found."}, {"member": "PH₂C(CH₃)₃(g) → PHC(CH₃)₃* + H*", "r²SCAN+rVV10": 0.72, "CCSD(T) on a cluster": 0.95, "HSE06-D3(BJ)": 0.86, "rev-vdW-DF2": 0.7, "RPBE": 0.61, "ωB97M-V on a cluster": 1.09}, {"member": "PH₂C(CH₃)₃(g) → PH₂* + C(CH₃)₃*", "note": "No path was found."}, {"member": "PH₃(g) → PH₂* + H*", "r²SCAN+rVV10": 0.59, "CCSD(T) on a cluster": 0.79, "HSE06-D3(BJ)": 0.67, "rev-vdW-DF2": 0.58, "RPBE": 0.55, "ωB97M-V on a cluster": 0.88}, {"member": "Sb(CH₃)₃(g) → Sb(CH₃)₂* + CH₃*", "note": "The program warned of one of its states in RPBE.", "r²SCAN+rVV10": 1.63, "HSE06-D3(BJ)": 1.83, "rev-vdW-DF2": 1.75, "RPBE": 1.63}, {"member": "SbCl₃(g) → SbCl₂* + Cl*", "note": "A path with no barrier was found."}, {"member": "SbH₃(g) → SbH₂* + H*", "r²SCAN+rVV10": 0.12, "CCSD(T) on a cluster": 0.21, "HSE06-D3(BJ)": 0.16, "rev-vdW-DF2": 0.14, "RPBE": 0.08, "ωB97M-V on a cluster": 0.26}, {"member": "SiCl₄(g) → SiCl₃* + Cl*", "r²SCAN+rVV10": 0.38, "CCSD(T) on a cluster": 0.48, "HSE06-D3(BJ)": 0.35, "rev-vdW-DF2": 0.35, "RPBE": 0.62, "ωB97M-V on a cluster": 0.42}, {"member": "SiHCl₃(g) → SiCl₃* + H*", "r²SCAN+rVV10": 0.55, "CCSD(T) on a cluster": 0.72, "HSE06-D3(BJ)": 0.57, "rev-vdW-DF2": 0.59, "RPBE": 0.68, "ωB97M-V on a cluster": 0.67}, {"member": "SiHCl₃(g) → SiHCl₂* + Cl*", "r²SCAN+rVV10": 0.19, "CCSD(T) on a cluster": 0.28, "HSE06-D3(BJ)": 0.18, "rev-vdW-DF2": 0.2, "RPBE": 0.34, "ωB97M-V on a cluster": 0.23}, {"member": "SiH₂Cl₂(g) → SiHCl₂* + H*", "r²SCAN+rVV10": 0.27, "CCSD(T) on a cluster": 0.42, "HSE06-D3(BJ)": 0.31, "rev-vdW-DF2": 0.35, "RPBE": 0.36, "ωB97M-V on a cluster": 0.4}, {"member": "SiH₂Cl₂(g) → SiH₂Cl* + Cl*", "r²SCAN+rVV10": 0.05, "CCSD(T) on a cluster": 0.11, "HSE06-D3(BJ)": 0.03, "rev-vdW-DF2": 0.09, "RPBE": 0.11, "ωB97M-V on a cluster": 0.1}, {"member": "SiH₂I₂(g) → SiH₂I* + I*", "note": "A path with no barrier was found."}, {"member": "SiH₃CH₃(g) → SiH₂CH₃* + H*", "r²SCAN+rVV10": 0.36, "CCSD(T) on a cluster": 0.47, "HSE06-D3(BJ)": 0.37, "rev-vdW-DF2": 0.42, "RPBE": 0.37, "ωB97M-V on a cluster": 0.48}, {"member": "SiH₃CH₃(g) → SiH₃* + CH₃*", "r²SCAN+rVV10": 1.29, "CCSD(T) on a cluster": 1.42, "HSE06-D3(BJ)": 1.29, "rev-vdW-DF2": 1.32, "RPBE": 1.38, "ωB97M-V on a cluster": 1.4}, {"member": "SiH₃Cl(g) → SiH₂Cl* + H*", "r²SCAN+rVV10": 0.16, "CCSD(T) on a cluster": 0.28, "HSE06-D3(BJ)": 0.19, "rev-vdW-DF2": 0.24, "RPBE": 0.19, "ωB97M-V on a cluster": 0.29}, {"member": "SiH₃Cl(g) → SiH₃* + Cl*", "r²SCAN+rVV10": 0.13, "CCSD(T) on a cluster": 0.21, "HSE06-D3(BJ)": 0.11, "rev-vdW-DF2": 0.16, "RPBE": 0.16, "ωB97M-V on a cluster": 0.2}, {"member": "SiH₄(g) → SiH₃* + H*", "r²SCAN+rVV10": 0.33, "CCSD(T) on a cluster": 0.47, "HSE06-D3(BJ)": 0.36, "rev-vdW-DF2": 0.42, "RPBE": 0.34, "ωB97M-V on a cluster": 0.48}, {"member": "Si₂H₆(g) → SiH₃* + SiH₃*", "r²SCAN+rVV10": 0.36, "CCSD(T) on a cluster": 0.57, "HSE06-D3(BJ)": 0.39, "rev-vdW-DF2": 0.41, "RPBE": 0.45, "ωB97M-V on a cluster": 0.58}, {"member": "Si₂H₆(g) → Si₂H₅* + H*", "r²SCAN+rVV10": 0.3, "CCSD(T) on a cluster": 0.4, "HSE06-D3(BJ)": 0.29, "rev-vdW-DF2": 0.35, "RPBE": 0.29, "ωB97M-V on a cluster": 0.41}, {"member": "Si₃H₈(g) → SiH(SiH₃)₂* + H*", "r²SCAN+rVV10": 0.37, "CCSD(T) on a cluster": 0.45, "HSE06-D3(BJ)": 0.36, "rev-vdW-DF2": 0.39, "RPBE": 0.31, "ωB97M-V on a cluster": 0.48}, {"member": "Si₃H₈(g) → Si₂H₅* + SiH₃*", "note": "Its own record lists a doubt.", "r²SCAN+rVV10": 0.41, "CCSD(T) on a cluster": 0.59, "HSE06-D3(BJ)": 0.43, "rev-vdW-DF2": 0.44, "RPBE": 0.47, "ωB97M-V on a cluster": 0.6}, {"member": "Si₄H₁₀(g) → Si₂H₅* + Si₂H₅*", "note": "Its own record lists a doubt.", "r²SCAN+rVV10": 0.53, "CCSD(T) on a cluster": 0.7, "HSE06-D3(BJ)": 0.58, "rev-vdW-DF2": 0.55, "RPBE": 0.56, "ωB97M-V on a cluster": 0.73}, {"member": "SnCl₄(g) → SnCl₃* + Cl*", "note": "A path with no barrier was found."}, {"member": "SnH₄(g) → SnH₃* + H*", "r²SCAN+rVV10": 0.09, "CCSD(T) on a cluster": 0.14, "HSE06-D3(BJ)": 0.09, "rev-vdW-DF2": 0.13, "RPBE": 0.08, "ωB97M-V on a cluster": 0.15}], "agreement": {"margin": 0.03, "all methods but CCSD(T) on a cluster and RPBE and ωB97M-V on a cluster": {"on_each_member's_sign": {"agree": 34, "disagree": 0, "too_close_to_tell": 6}, "on_each_pair's_order": {"agree": 655, "disagree": 14, "too_close_to_tell": 111}}, "all methods": {"on_each_member's_sign": {"agree": 34, "disagree": 0, "too_close_to_tell": 6}, "on_each_pair's_order": {"agree": 577, "disagree": 84, "too_close_to_tell": 119}}, "HSE06-D3(BJ) against r²SCAN+rVV10": {"on_each_member's_sign": {"agree": 36, "disagree": 0, "too_close_to_tell": 4}, "on_each_pair's_order": {"agree": 689, "disagree": 0, "too_close_to_tell": 91}, "mean_difference": 0.033, "mean_absolute_difference_as_percent_of_the_mean_size": 11.7, "mean_absolute_difference_in_changes_between_members_as_percent_of_their_mean_size": 16.2}, "rev-vdW-DF2 against r²SCAN+rVV10": {"on_each_member's_sign": {"agree": 35, "disagree": 0, "too_close_to_tell": 5}, "on_each_pair's_order": {"agree": 670, "disagree": 5, "too_close_to_tell": 105}, "mean_difference": 0.0163, "mean_absolute_difference_as_percent_of_the_mean_size": 9.7, "mean_absolute_difference_in_changes_between_members_as_percent_of_their_mean_size": 13.6}, "RPBE against r²SCAN+rVV10": {"on_each_member's_sign": {"agree": 36, "disagree": 0, "too_close_to_tell": 4}, "on_each_pair's_order": {"agree": 620, "disagree": 42, "too_close_to_tell": 118}, "mean_difference": 0.0243, "mean_absolute_difference_as_percent_of_the_mean_size": 17.3, "mean_absolute_difference_in_changes_between_members_as_percent_of_their_mean_size": 27.7}, "CCSD(T) on a cluster against r²SCAN+rVV10": {"on_each_member's_sign": {"agree": 35, "disagree": 0, "too_close_to_tell": 4}, "on_each_pair's_order": {"agree": 649, "disagree": 2, "too_close_to_tell": 90}, "mean_difference": 0.12, "mean_absolute_difference_as_percent_of_the_mean_size": 37.6, "mean_absolute_difference_in_changes_between_members_as_percent_of_their_mean_size": 26.5}, "ωB97M-V on a cluster against r²SCAN+rVV10": {"on_each_member's_sign": {"agree": 36, "disagree": 0, "too_close_to_tell": 3}, "on_each_pair's_order": {"agree": 639, "disagree": 12, "too_close_to_tell": 90}, "mean_difference": 0.139, "mean_absolute_difference_as_percent_of_the_mean_size": 44.0, "mean_absolute_difference_in_changes_between_members_as_percent_of_their_mean_size": 40.4}}}, {"quantity": "the largest rise on the whole way from the reactants to the products, any desorption included, in eV", "methods_and_checks": [{"for": ["Al(CH₃)₃(g) → Al(CH₃)₂* + CH₃*", "AlCl₃(g) → AlCl₂* + Cl*", "AsCl₃(g) → AsCl₂* + Cl*", "AsH₂C(CH₃)₃(g) → AsHC(CH₃)₃* + H*", "AsH₃(g) → AsH₂* + H*", "B(CH₃)₃(g) → B(CH₃)₂* + CH₃*", "BCl₃(g) → BCl₂* + Cl*", "BH₃(g) → BH₂* + H*", "B₂H₆(g) → BH₃* + BH₃(g)", "Ga(CH₃)₃(g) → Ga(CH₃)₂* + CH₃*", "Ga(C₂H₅)₃(g) → Ga(C₂H₅)₂* + C₂H₅*", "GaCl₃(g) → GaCl₂* + Cl*", "GeCl₄(g) → GeCl₃* + Cl*", "GeH₃CH₃(g) → GeH₂CH₃* + H*", "GeH₃Cl(g) → GeH₃* + Cl*", "GeH₃C₄H₉(g) → GeH₂C₄H₉* + H*", "GeH₄(g) → GeH₃* + H*", "Ge₂H₆(g) → GeH₃* + GeH₃*", "Ge₂H₆(g) → Ge₂H₅* + H*", "H₂O(g) → OH* + H*", "H₂S(g) → SH* + H*", "H₂Se(g) → SeH* + H*", "In(CH₃)₃(g) → In(CH₃)₂* + CH₃*", "InCl₃(g) → InCl₂* + Cl*", "NH₃(g) → NH₂* + H*", "P(SiH₃)₃(g) → P(SiH₃)₂* + SiH₃*", "PCl₃(g) → PCl₂* + Cl*", "PH₂C(CH₃)₃(g) → PHC(CH₃)₃* + H*", "PH₃(g) → PH₂* + H*", "Sb(CH₃)₃(g) → Sb(CH₃)₂* + CH₃*", "SbCl₃(g) → SbCl₂* + Cl*", "SbH₃(g) → SbH₂* + H*", "SiCl₄(g) → SiCl₃* + Cl*", "SiHCl₃(g) → SiCl₃* + H*", "SiHCl₃(g) → SiHCl₂* + Cl*", "SiH₂Cl₂(g) → SiHCl₂* + H*", "SiH₂Cl₂(g) → SiH₂Cl* + Cl*", "SiH₂I₂(g) → SiH₂I* + I*", "SiH₃CH₃(g) → SiH₂CH₃* + H*", "SiH₃CH₃(g) → SiH₃* + CH₃*", "SiH₃Cl(g) → SiH₂Cl* + H*", "SiH₃Cl(g) → SiH₃* + Cl*", "SiH₄(g) → SiH₃* + H*", "Si₂H₆(g) → SiH₃* + SiH₃*", "Si₂H₆(g) → Si₂H₅* + H*", "Si₃H₈(g) → SiH(SiH₃)₂* + H*", "Si₃H₈(g) → Si₂H₅* + SiH₃*", "Si₄H₁₀(g) → Si₂H₅* + Si₂H₅*", "SnCl₄(g) → SnCl₃* + Cl*", "SnH₄(g) → SnH₃* + H*"], "about": "Plane-wave PAW DFT on slabs in the DFT code, with no zero-point terms. A learned potential proposed the structures, r²SCAN+rVV10 converged them, and any other method is a single point on those. This sort of step missed our check against measurements. Against 3 measured activation energies of hydrides' and HCl's sticking on Si(001) and Ge(001), with zero-point terms added and the lowest of our mechanisms for each, r²SCAN+rVV10 was off by 0.33 eV on average (98% of their mean size), and too low in each. On the same structures the error was 0.26 eV (77%) in HSE06-D3(BJ), 0.21 eV (62%) in rev-vdW-DF2, 0.19 eV (57%) in RPBE. An apparent activation energy of sticking is only a rough measure of the saddle's energy from the gas. RPBE has no dispersion term, so can put a state that dispersion binds, as it does a large adsorbed molecule, far too high. The methods' agreement is therefore also counted without it. A value “on a cluster” is a hybrid's on the slab, corrected to the named method on a cluster that is cut from it, and so isn't independent of that hybrid's."}, {"for": ["PH₂C(CH₃)₃(g) → PH₂* + C(CH₃)₃*"], "about": "Plane-wave PAW DFT on slabs in the DFT code, with no zero-point terms. A learned potential proposed the structures, r²SCAN+rVV10 converged them, and any other method is a single point on those. This sort of step missed our check against measurements. Against 3 measured activation energies of hydrides' and HCl's sticking on Si(001) and Ge(001), with zero-point terms added and the lowest of our mechanisms for each, r²SCAN+rVV10 was off by 0.33 eV on average (98% of their mean size), and too low in each. On the same structures the error was 0.26 eV (77%) in HSE06-D3(BJ), 0.21 eV (62%) in rev-vdW-DF2, 0.19 eV (57%) in RPBE. An apparent activation energy of sticking is only a rough measure of the saddle's energy from the gas. RPBE has no dispersion term, so can put a state that dispersion binds, as it does a large adsorbed molecule, far too high. The methods' agreement is therefore also counted without it."}], "members": [{"member": "Al(CH₃)₃(g) → Al(CH₃)₂* + CH₃*", "note": "Its own record lists a doubt. Its saddle is very loose, or another motion's.", "r²SCAN+rVV10": 0.02, "CCSD(T) on a cluster": 0.02, "HSE06-D3(BJ)": 0.0, "rev-vdW-DF2": 0.02, "RPBE": 0.05, "ωB97M-V on a cluster": 0.0}, {"member": "AlCl₃(g) → AlCl₂* + Cl*", "note": "Its own record lists a doubt. Its path starts with one bond already parted, for which no saddle was located.", "r²SCAN+rVV10": 0.05, "CCSD(T) on a cluster": 0.03, "HSE06-D3(BJ)": 0.04, "rev-vdW-DF2": 0.02, "RPBE": 0.02, "ωB97M-V on a cluster": 0.04}, {"member": "AsCl₃(g) → AsCl₂* + Cl*", "note": "A path with no barrier was found. The rise from the adsorbed complex is unknown."}, {"member": "AsH₂C(CH₃)₃(g) → AsHC(CH₃)₃* + H*", "r²SCAN+rVV10": 0.53, "CCSD(T) on a cluster": 0.73, "HSE06-D3(BJ)": 0.64, "rev-vdW-DF2": 0.49, "RPBE": 0.42, "ωB97M-V on a cluster": 0.87}, {"member": "AsH₃(g) → AsH₂* + H*", "r²SCAN+rVV10": 0.48, "CCSD(T) on a cluster": 0.64, "HSE06-D3(BJ)": 0.52, "rev-vdW-DF2": 0.46, "RPBE": 0.44, "ωB97M-V on a cluster": 0.72}, {"member": "B(CH₃)₃(g) → B(CH₃)₂* + CH₃*", "r²SCAN+rVV10": 0.22, "CCSD(T) on a cluster": 0.31, "HSE06-D3(BJ)": 0.26, "rev-vdW-DF2": 0.29, "RPBE": 0.8, "ωB97M-V on a cluster": 0.3}, {"member": "BCl₃(g) → BCl₂* + Cl*", "note": "Its own record lists a doubt.", "r²SCAN+rVV10": 0.04, "CCSD(T) on a cluster": 0.1, "HSE06-D3(BJ)": 0.04, "rev-vdW-DF2": 0.03, "RPBE": 0.34, "ωB97M-V on a cluster": 0.06}, {"member": "BH₃(g) → BH₂* + H*", "note": "Its own record lists a doubt. Its path starts with one bond already parted, for which no saddle was located.", "r²SCAN+rVV10": 0.03, "CCSD(T) on a cluster": -0.01, "HSE06-D3(BJ)": 0.02, "rev-vdW-DF2": 0.03, "RPBE": 0.03, "ωB97M-V on a cluster": -0.01}, {"member": "B₂H₆(g) → BH₃* + BH₃(g)", "r²SCAN+rVV10": 0.59, "CCSD(T) on a cluster": 0.45, "HSE06-D3(BJ)": 0.68, "rev-vdW-DF2": 0.66, "RPBE": 0.56, "ωB97M-V on a cluster": 0.53}, {"member": "Ga(CH₃)₃(g) → Ga(CH₃)₂* + CH₃*", "note": "Its own record lists a doubt. Its saddle is very loose, or another motion's.", "r²SCAN+rVV10": 0.03, "CCSD(T) on a cluster": 0.03, "HSE06-D3(BJ)": 0.01, "rev-vdW-DF2": 0.04, "RPBE": 0.18, "ωB97M-V on a cluster": 0.0}, {"member": "Ga(C₂H₅)₃(g) → Ga(C₂H₅)₂* + C₂H₅*", "note": "A path with no barrier was found. The rise from the adsorbed complex is unknown."}, {"member": "GaCl₃(g) → GaCl₂* + Cl*", "note": "No saddle was found.", "r²SCAN+rVV10": 0.0}, {"member": "GeCl₄(g) → GeCl₃* + Cl*", "r²SCAN+rVV10": 0.09, "CCSD(T) on a cluster": 0.23, "HSE06-D3(BJ)": 0.14, "rev-vdW-DF2": 0.05, "RPBE": 0.47, "ωB97M-V on a cluster": 0.18}, {"member": "GeH₃CH₃(g) → GeH₂CH₃* + H*", "r²SCAN+rVV10": 0.42, "CCSD(T) on a cluster": 0.51, "HSE06-D3(BJ)": 0.41, "rev-vdW-DF2": 0.44, "RPBE": 0.45, "ωB97M-V on a cluster": 0.52}, {"member": "GeH₃Cl(g) → GeH₃* + Cl*", "r²SCAN+rVV10": 0.08, "CCSD(T) on a cluster": 0.16, "HSE06-D3(BJ)": 0.07, "rev-vdW-DF2": 0.08, "RPBE": 0.21, "ωB97M-V on a cluster": 0.16}, {"member": "GeH₃C₄H₉(g) → GeH₂C₄H₉* + H*", "note": "Its own record lists a doubt.", "r²SCAN+rVV10": 0.49, "CCSD(T) on a cluster": 0.71, "HSE06-D3(BJ)": 0.58, "rev-vdW-DF2": 0.43, "RPBE": 0.61, "ωB97M-V on a cluster": 0.8}, {"member": "GeH₄(g) → GeH₃* + H*", "r²SCAN+rVV10": 0.44, "CCSD(T) on a cluster": 0.55, "HSE06-D3(BJ)": 0.44, "rev-vdW-DF2": 0.47, "RPBE": 0.52, "ωB97M-V on a cluster": 0.55}, {"member": "Ge₂H₆(g) → GeH₃* + GeH₃*", "note": "Its own record lists a doubt.", "r²SCAN+rVV10": 0.43, "CCSD(T) on a cluster": 0.61, "HSE06-D3(BJ)": 0.46, "rev-vdW-DF2": 0.39, "RPBE": 0.58, "ωB97M-V on a cluster": 0.62}, {"member": "Ge₂H₆(g) → Ge₂H₅* + H*", "note": "Its own record lists a doubt.", "r²SCAN+rVV10": 0.36, "CCSD(T) on a cluster": 0.58, "HSE06-D3(BJ)": 0.42, "rev-vdW-DF2": 0.3, "RPBE": 0.42, "ωB97M-V on a cluster": 0.68}, {"member": "H₂O(g) → OH* + H*", "r²SCAN+rVV10": 0.52, "CCSD(T) on a cluster": 0.69, "HSE06-D3(BJ)": 0.62, "rev-vdW-DF2": 0.54, "RPBE": 0.53, "ωB97M-V on a cluster": 0.74}, {"member": "H₂S(g) → SH* + H*", "r²SCAN+rVV10": 0.15, "CCSD(T) on a cluster": 0.29, "HSE06-D3(BJ)": 0.2, "rev-vdW-DF2": 0.17, "RPBE": 0.13, "ωB97M-V on a cluster": 0.34}, {"member": "H₂Se(g) → SeH* + H*", "r²SCAN+rVV10": 0.05, "CCSD(T) on a cluster": 0.13, "HSE06-D3(BJ)": 0.07, "rev-vdW-DF2": 0.06, "RPBE": 0.04, "ωB97M-V on a cluster": 0.17}, {"member": "In(CH₃)₃(g) → In(CH₃)₂* + CH₃*", "note": "A path with no barrier was found. The rise from the adsorbed complex is unknown."}, {"member": "InCl₃(g) → InCl₂* + Cl*", "note": "No saddle was found.", "r²SCAN+rVV10": 0.0}, {"member": "NH₃(g) → NH₂* + H*", "r²SCAN+rVV10": 1.02, "CCSD(T) on a cluster": 1.22, "HSE06-D3(BJ)": 1.16, "rev-vdW-DF2": 1.01, "RPBE": 1.0, "ωB97M-V on a cluster": 1.28}, {"member": "P(SiH₃)₃(g) → P(SiH₃)₂* + SiH₃*", "r²SCAN+rVV10": 0.1, "CCSD(T) on a cluster": 0.23, "HSE06-D3(BJ)": 0.18, "rev-vdW-DF2": 0.13, "RPBE": 0.08, "ωB97M-V on a cluster": 0.29}, {"member": "PCl₃(g) → PCl₂* + Cl*", "note": "A path with no barrier was found. The rise from the adsorbed complex is unknown."}, {"member": "PH₂C(CH₃)₃(g) → PHC(CH₃)₃* + H*", "r²SCAN+rVV10": 0.72, "CCSD(T) on a cluster": 0.95, "HSE06-D3(BJ)": 0.86, "rev-vdW-DF2": 0.7, "RPBE": 0.61, "ωB97M-V on a cluster": 1.09}, {"member": "PH₂C(CH₃)₃(g) → PH₂* + C(CH₃)₃*", "note": "No path was found."}, {"member": "PH₃(g) → PH₂* + H*", "r²SCAN+rVV10": 0.59, "CCSD(T) on a cluster": 0.79, "HSE06-D3(BJ)": 0.67, "rev-vdW-DF2": 0.58, "RPBE": 0.55, "ωB97M-V on a cluster": 0.88}, {"member": "Sb(CH₃)₃(g) → Sb(CH₃)₂* + CH₃*", "note": "The program warned of one of its states in RPBE.", "r²SCAN+rVV10": 1.63, "HSE06-D3(BJ)": 1.83, "rev-vdW-DF2": 1.75, "RPBE": 1.63}, {"member": "SbCl₃(g) → SbCl₂* + Cl*", "note": "No saddle was found.", "r²SCAN+rVV10": 0.0}, {"member": "SbH₃(g) → SbH₂* + H*", "r²SCAN+rVV10": 0.12, "CCSD(T) on a cluster": 0.21, "HSE06-D3(BJ)": 0.16, "rev-vdW-DF2": 0.14, "RPBE": 0.08, "ωB97M-V on a cluster": 0.26}, {"member": "SiCl₄(g) → SiCl₃* + Cl*", "r²SCAN+rVV10": 0.38, "CCSD(T) on a cluster": 0.48, "HSE06-D3(BJ)": 0.35, "rev-vdW-DF2": 0.35, "RPBE": 0.83, "ωB97M-V on a cluster": 0.42}, {"member": "SiHCl₃(g) → SiCl₃* + H*", "r²SCAN+rVV10": 0.55, "CCSD(T) on a cluster": 0.72, "HSE06-D3(BJ)": 0.57, "rev-vdW-DF2": 0.59, "RPBE": 0.97, "ωB97M-V on a cluster": 0.67}, {"member": "SiHCl₃(g) → SiHCl₂* + Cl*", "r²SCAN+rVV10": 0.19, "CCSD(T) on a cluster": 0.28, "HSE06-D3(BJ)": 0.18, "rev-vdW-DF2": 0.2, "RPBE": 0.56, "ωB97M-V on a cluster": 0.23}, {"member": "SiH₂Cl₂(g) → SiHCl₂* + H*", "r²SCAN+rVV10": 0.27, "CCSD(T) on a cluster": 0.42, "HSE06-D3(BJ)": 0.31, "rev-vdW-DF2": 0.35, "RPBE": 0.6, "ωB97M-V on a cluster": 0.4}, {"member": "SiH₂Cl₂(g) → SiH₂Cl* + Cl*", "r²SCAN+rVV10": 0.05, "CCSD(T) on a cluster": 0.11, "HSE06-D3(BJ)": 0.03, "rev-vdW-DF2": 0.09, "RPBE": 0.33, "ωB97M-V on a cluster": 0.1}, {"member": "SiH₂I₂(g) → SiH₂I* + I*", "note": "A path with no barrier was found. The rise from the adsorbed complex is unknown."}, {"member": "SiH₃CH₃(g) → SiH₂CH₃* + H*", "r²SCAN+rVV10": 0.36, "CCSD(T) on a cluster": 0.47, "HSE06-D3(BJ)": 0.37, "rev-vdW-DF2": 0.42, "RPBE": 0.47, "ωB97M-V on a cluster": 0.48}, {"member": "SiH₃CH₃(g) → SiH₃* + CH₃*", "r²SCAN+rVV10": 1.29, "CCSD(T) on a cluster": 1.42, "HSE06-D3(BJ)": 1.29, "rev-vdW-DF2": 1.32, "RPBE": 1.49, "ωB97M-V on a cluster": 1.4}, {"member": "SiH₃Cl(g) → SiH₂Cl* + H*", "r²SCAN+rVV10": 0.16, "CCSD(T) on a cluster": 0.28, "HSE06-D3(BJ)": 0.19, "rev-vdW-DF2": 0.24, "RPBE": 0.32, "ωB97M-V on a cluster": 0.29}, {"member": "SiH₃Cl(g) → SiH₃* + Cl*", "r²SCAN+rVV10": 0.13, "CCSD(T) on a cluster": 0.21, "HSE06-D3(BJ)": 0.11, "rev-vdW-DF2": 0.16, "RPBE": 0.37, "ωB97M-V on a cluster": 0.2}, {"member": "SiH₄(g) → SiH₃* + H*", "r²SCAN+rVV10": 0.33, "CCSD(T) on a cluster": 0.47, "HSE06-D3(BJ)": 0.36, "rev-vdW-DF2": 0.42, "RPBE": 0.48, "ωB97M-V on a cluster": 0.48}, {"member": "Si₂H₆(g) → SiH₃* + SiH₃*", "r²SCAN+rVV10": 0.36, "CCSD(T) on a cluster": 0.57, "HSE06-D3(BJ)": 0.39, "rev-vdW-DF2": 0.41, "RPBE": 0.63, "ωB97M-V on a cluster": 0.58}, {"member": "Si₂H₆(g) → Si₂H₅* + H*", "r²SCAN+rVV10": 0.3, "CCSD(T) on a cluster": 0.4, "HSE06-D3(BJ)": 0.29, "rev-vdW-DF2": 0.35, "RPBE": 0.47, "ωB97M-V on a cluster": 0.41}, {"member": "Si₃H₈(g) → SiH(SiH₃)₂* + H*", "r²SCAN+rVV10": 0.37, "CCSD(T) on a cluster": 0.45, "HSE06-D3(BJ)": 0.36, "rev-vdW-DF2": 0.39, "RPBE": 0.56, "ωB97M-V on a cluster": 0.48}, {"member": "Si₃H₈(g) → Si₂H₅* + SiH₃*", "note": "Its own record lists a doubt.", "r²SCAN+rVV10": 0.41, "CCSD(T) on a cluster": 0.59, "HSE06-D3(BJ)": 0.43, "rev-vdW-DF2": 0.44, "RPBE": 0.71, "ωB97M-V on a cluster": 0.6}, {"member": "Si₄H₁₀(g) → Si₂H₅* + Si₂H₅*", "note": "Its own record lists a doubt.", "r²SCAN+rVV10": 0.53, "CCSD(T) on a cluster": 0.7, "HSE06-D3(BJ)": 0.58, "rev-vdW-DF2": 0.55, "RPBE": 0.94, "ωB97M-V on a cluster": 0.73}, {"member": "SnCl₄(g) → SnCl₃* + Cl*", "note": "No saddle was found.", "r²SCAN+rVV10": 0.0}, {"member": "SnH₄(g) → SnH₃* + H*", "r²SCAN+rVV10": 0.09, "CCSD(T) on a cluster": 0.14, "HSE06-D3(BJ)": 0.09, "rev-vdW-DF2": 0.13, "RPBE": 0.08, "ωB97M-V on a cluster": 0.15}], "agreement": {"margin": 0.03, "all methods but CCSD(T) on a cluster and RPBE and ωB97M-V on a cluster": {"on_each_member's_sign": {"agree": 35, "disagree": 0, "too_close_to_tell": 6}, "on_each_pair's_order": {"agree": 694, "disagree": 14, "too_close_to_tell": 112}}, "all methods": {"on_each_member's_sign": {"agree": 35, "disagree": 0, "too_close_to_tell": 6}, "on_each_pair's_order": {"agree": 543, "disagree": 160, "too_close_to_tell": 117}}, "HSE06-D3(BJ) against r²SCAN+rVV10": {"on_each_member's_sign": {"agree": 37, "disagree": 0, "too_close_to_tell": 4}, "on_each_pair's_order": {"agree": 728, "disagree": 0, "too_close_to_tell": 92}, "mean_difference": 0.0344, "mean_absolute_difference_as_percent_of_the_mean_size": 11.8, "mean_absolute_difference_in_changes_between_members_as_percent_of_their_mean_size": 16.4}, "rev-vdW-DF2 against r²SCAN+rVV10": {"on_each_member's_sign": {"agree": 36, "disagree": 0, "too_close_to_tell": 5}, "on_each_pair's_order": {"agree": 709, "disagree": 5, "too_close_to_tell": 106}, "mean_difference": 0.0176, "mean_absolute_difference_as_percent_of_the_mean_size": 9.8, "mean_absolute_difference_in_changes_between_members_as_percent_of_their_mean_size": 13.7}, "RPBE against r²SCAN+rVV10": {"on_each_member's_sign": {"agree": 37, "disagree": 0, "too_close_to_tell": 4}, "on_each_pair's_order": {"agree": 593, "disagree": 105, "too_close_to_tell": 122}, "mean_difference": 0.136, "mean_absolute_difference_as_percent_of_the_mean_size": 43.8, "mean_absolute_difference_in_changes_between_members_as_percent_of_their_mean_size": 56.9}, "CCSD(T) on a cluster against r²SCAN+rVV10": {"on_each_member's_sign": {"agree": 36, "disagree": 0, "too_close_to_tell": 4}, "on_each_pair's_order": {"agree": 670, "disagree": 14, "too_close_to_tell": 96}, "mean_difference": 0.113, "mean_absolute_difference_as_percent_of_the_mean_size": 37.0, "mean_absolute_difference_in_changes_between_members_as_percent_of_their_mean_size": 29.5}, "ωB97M-V on a cluster against r²SCAN+rVV10": {"on_each_member's_sign": {"agree": 37, "disagree": 0, "too_close_to_tell": 3}, "on_each_pair's_order": {"agree": 665, "disagree": 22, "too_close_to_tell": 93}, "mean_difference": 0.134, "mean_absolute_difference_as_percent_of_the_mean_size": 42.5, "mean_absolute_difference_in_changes_between_members_as_percent_of_their_mean_size": 41.6}}}, {"quantity": "the saddle's energy from the gas, in eV", "methods_and_checks": [{"for": ["Al(CH₃)₃(g) → Al(CH₃)₂* + CH₃*", "AlCl₃(g) → AlCl₂* + Cl*", "AsCl₃(g) → AsCl₂* + Cl*", "AsH₂C(CH₃)₃(g) → AsHC(CH₃)₃* + H*", "AsH₃(g) → AsH₂* + H*", "B(CH₃)₃(g) → B(CH₃)₂* + CH₃*", "BCl₃(g) → BCl₂* + Cl*", "BH₃(g) → BH₂* + H*", "B₂H₆(g) → BH₃* + BH₃(g)", "Ga(CH₃)₃(g) → Ga(CH₃)₂* + CH₃*", "Ga(C₂H₅)₃(g) → Ga(C₂H₅)₂* + C₂H₅*", "GaCl₃(g) → GaCl₂* + Cl*", "GeCl₄(g) → GeCl₃* + Cl*", "GeH₃CH₃(g) → GeH₂CH₃* + H*", "GeH₃Cl(g) → GeH₃* + Cl*", "GeH₃C₄H₉(g) → GeH₂C₄H₉* + H*", "GeH₄(g) → GeH₃* + H*", "Ge₂H₆(g) → GeH₃* + GeH₃*", "Ge₂H₆(g) → Ge₂H₅* + H*", "H₂O(g) → OH* + H*", "H₂S(g) → SH* + H*", "H₂Se(g) → SeH* + H*", "In(CH₃)₃(g) → In(CH₃)₂* + CH₃*", "InCl₃(g) → InCl₂* + Cl*", "NH₃(g) → NH₂* + H*", "P(SiH₃)₃(g) → P(SiH₃)₂* + SiH₃*", "PCl₃(g) → PCl₂* + Cl*", "PH₂C(CH₃)₃(g) → PHC(CH₃)₃* + H*", "PH₃(g) → PH₂* + H*", "Sb(CH₃)₃(g) → Sb(CH₃)₂* + CH₃*", "SbCl₃(g) → SbCl₂* + Cl*", "SbH₃(g) → SbH₂* + H*", "SiCl₄(g) → SiCl₃* + Cl*", "SiHCl₃(g) → SiCl₃* + H*", "SiHCl₃(g) → SiHCl₂* + Cl*", "SiH₂Cl₂(g) → SiHCl₂* + H*", "SiH₂Cl₂(g) → SiH₂Cl* + Cl*", "SiH₂I₂(g) → SiH₂I* + I*", "SiH₃CH₃(g) → SiH₂CH₃* + H*", "SiH₃CH₃(g) → SiH₃* + CH₃*", "SiH₃Cl(g) → SiH₂Cl* + H*", "SiH₃Cl(g) → SiH₃* + Cl*", "SiH₄(g) → SiH₃* + H*", "Si₂H₆(g) → SiH₃* + SiH₃*", "Si₂H₆(g) → Si₂H₅* + H*", "Si₃H₈(g) → SiH(SiH₃)₂* + H*", "Si₃H₈(g) → Si₂H₅* + SiH₃*", "Si₄H₁₀(g) → Si₂H₅* + Si₂H₅*", "SnCl₄(g) → SnCl₃* + Cl*", "SnH₄(g) → SnH₃* + H*"], "about": "Plane-wave PAW DFT on slabs in the DFT code, with no zero-point terms. A learned potential proposed the structures, r²SCAN+rVV10 converged them, and any other method is a single point on those. This sort of step missed our check against measurements. Against 3 measured activation energies of hydrides' and HCl's sticking on Si(001) and Ge(001), with zero-point terms added and the lowest of our mechanisms for each, r²SCAN+rVV10 was off by 0.33 eV on average (98% of their mean size), and too low in each. On the same structures the error was 0.26 eV (77%) in HSE06-D3(BJ), 0.21 eV (62%) in rev-vdW-DF2, 0.19 eV (57%) in RPBE. An apparent activation energy of sticking is only a rough measure of the saddle's energy from the gas. RPBE has no dispersion term, so can put a state that dispersion binds, as it does a large adsorbed molecule, far too high. The methods' agreement is therefore also counted without it. A value “on a cluster” is a hybrid's on the slab, corrected to the named method on a cluster that is cut from it, and so isn't independent of that hybrid's."}, {"for": ["PH₂C(CH₃)₃(g) → PH₂* + C(CH₃)₃*"], "about": "Plane-wave PAW DFT on slabs in the DFT code, with no zero-point terms. A learned potential proposed the structures, r²SCAN+rVV10 converged them, and any other method is a single point on those. This sort of step missed our check against measurements. Against 3 measured activation energies of hydrides' and HCl's sticking on Si(001) and Ge(001), with zero-point terms added and the lowest of our mechanisms for each, r²SCAN+rVV10 was off by 0.33 eV on average (98% of their mean size), and too low in each. On the same structures the error was 0.26 eV (77%) in HSE06-D3(BJ), 0.21 eV (62%) in rev-vdW-DF2, 0.19 eV (57%) in RPBE. An apparent activation energy of sticking is only a rough measure of the saddle's energy from the gas. RPBE has no dispersion term, so can put a state that dispersion binds, as it does a large adsorbed molecule, far too high. The methods' agreement is therefore also counted without it."}], "members": [{"member": "Al(CH₃)₃(g) → Al(CH₃)₂* + CH₃*", "note": "Its own record lists a doubt. Its saddle is very loose, or another motion's.", "r²SCAN+rVV10": -0.8, "CCSD(T) on a cluster": -0.77, "HSE06-D3(BJ)": -0.9, "rev-vdW-DF2": -0.73, "RPBE": 0.02, "ωB97M-V on a cluster": -0.83}, {"member": "AlCl₃(g) → AlCl₂* + Cl*", "note": "Its own record lists a doubt. Its path starts with one bond already parted, for which no saddle was located.", "r²SCAN+rVV10": -2.09, "CCSD(T) on a cluster": -2.13, "HSE06-D3(BJ)": -2.29, "rev-vdW-DF2": -1.94, "RPBE": -1.18, "ωB97M-V on a cluster": -2.19}, {"member": "AsCl₃(g) → AsCl₂* + Cl*", "note": "A path with no barrier was found."}, {"member": "AsH₂C(CH₃)₃(g) → AsHC(CH₃)₃* + H*", "r²SCAN+rVV10": -0.72, "CCSD(T) on a cluster": -0.56, "HSE06-D3(BJ)": -0.85, "rev-vdW-DF2": -0.58, "RPBE": 0.18, "ωB97M-V on a cluster": -0.47}, {"member": "AsH₃(g) → AsH₂* + H*", "r²SCAN+rVV10": -0.35, "CCSD(T) on a cluster": -0.2, "HSE06-D3(BJ)": -0.49, "rev-vdW-DF2": -0.23, "RPBE": 0.25, "ωB97M-V on a cluster": -0.16}, {"member": "B(CH₃)₃(g) → B(CH₃)₂* + CH₃*", "r²SCAN+rVV10": -0.11, "CCSD(T) on a cluster": -0.06, "HSE06-D3(BJ)": -0.17, "rev-vdW-DF2": -0.06, "RPBE": 0.8, "ωB97M-V on a cluster": -0.08}, {"member": "BCl₃(g) → BCl₂* + Cl*", "note": "Its own record lists a doubt.", "r²SCAN+rVV10": -0.32, "CCSD(T) on a cluster": -0.31, "HSE06-D3(BJ)": -0.44, "rev-vdW-DF2": -0.32, "RPBE": 0.34, "ωB97M-V on a cluster": -0.4}, {"member": "BH₃(g) → BH₂* + H*", "note": "Its own record lists a doubt. Its path starts with one bond already parted, for which no saddle was located.", "r²SCAN+rVV10": -1.92, "CCSD(T) on a cluster": -1.71, "HSE06-D3(BJ)": -1.89, "rev-vdW-DF2": -1.68, "RPBE": -1.34, "ωB97M-V on a cluster": -1.75}, {"member": "B₂H₆(g) → BH₃* + BH₃(g)", "note": "Only a part of the step has a saddle."}, {"member": "Ga(CH₃)₃(g) → Ga(CH₃)₂* + CH₃*", "note": "Its own record lists a doubt. Its saddle is very loose, or another motion's.", "r²SCAN+rVV10": -0.7, "CCSD(T) on a cluster": -0.67, "HSE06-D3(BJ)": -0.76, "rev-vdW-DF2": -0.62, "RPBE": 0.18, "ωB97M-V on a cluster": -0.71}, {"member": "Ga(C₂H₅)₃(g) → Ga(C₂H₅)₂* + C₂H₅*", "note": "A path with no barrier was found."}, {"member": "GaCl₃(g) → GaCl₂* + Cl*", "note": "A path with no barrier was found."}, {"member": "GeCl₄(g) → GeCl₃* + Cl*", "r²SCAN+rVV10": -0.29, "CCSD(T) on a cluster": -0.23, "HSE06-D3(BJ)": -0.41, "rev-vdW-DF2": -0.33, "RPBE": 0.47, "ωB97M-V on a cluster": -0.33}, {"member": "GeH₃CH₃(g) → GeH₂CH₃* + H*", "r²SCAN+rVV10": -0.15, "CCSD(T) on a cluster": -0.01, "HSE06-D3(BJ)": -0.25, "rev-vdW-DF2": -0.08, "RPBE": 0.45, "ωB97M-V on a cluster": -0.08}, {"member": "GeH₃Cl(g) → GeH₃* + Cl*", "r²SCAN+rVV10": -0.45, "CCSD(T) on a cluster": -0.38, "HSE06-D3(BJ)": -0.57, "rev-vdW-DF2": -0.42, "RPBE": 0.21, "ωB97M-V on a cluster": -0.48}, {"member": "GeH₃C₄H₉(g) → GeH₂C₄H₉* + H*", "note": "Its own record lists a doubt.", "r²SCAN+rVV10": -0.2, "CCSD(T) on a cluster": 0.06, "HSE06-D3(BJ)": -0.23, "rev-vdW-DF2": -0.22, "RPBE": 0.61, "ωB97M-V on a cluster": 0.07}, {"member": "GeH₄(g) → GeH₃* + H*", "r²SCAN+rVV10": 0.05, "CCSD(T) on a cluster": 0.21, "HSE06-D3(BJ)": -0.04, "rev-vdW-DF2": 0.11, "RPBE": 0.52, "ωB97M-V on a cluster": 0.13}, {"member": "Ge₂H₆(g) → GeH₃* + GeH₃*", "note": "Its own record lists a doubt.", "r²SCAN+rVV10": -0.1, "CCSD(T) on a cluster": 0.1, "HSE06-D3(BJ)": -0.23, "rev-vdW-DF2": -0.12, "RPBE": 0.58, "ωB97M-V on a cluster": 0.03}, {"member": "Ge₂H₆(g) → Ge₂H₅* + H*", "note": "Its own record lists a doubt.", "r²SCAN+rVV10": -0.19, "CCSD(T) on a cluster": 0.05, "HSE06-D3(BJ)": -0.27, "rev-vdW-DF2": -0.21, "RPBE": 0.42, "ωB97M-V on a cluster": 0.08}, {"member": "H₂O(g) → OH* + H*", "r²SCAN+rVV10": -0.44, "CCSD(T) on a cluster": -0.16, "HSE06-D3(BJ)": -0.27, "rev-vdW-DF2": -0.3, "RPBE": 0.11, "ωB97M-V on a cluster": -0.23}, {"member": "H₂S(g) → SH* + H*", "r²SCAN+rVV10": -0.72, "CCSD(T) on a cluster": -0.52, "HSE06-D3(BJ)": -0.77, "rev-vdW-DF2": -0.63, "RPBE": -0.15, "ωB97M-V on a cluster": -0.54}, {"member": "H₂Se(g) → SeH* + H*", "r²SCAN+rVV10": -0.8, "CCSD(T) on a cluster": -0.68, "HSE06-D3(BJ)": -0.9, "rev-vdW-DF2": -0.73, "RPBE": -0.21, "ωB97M-V on a cluster": -0.7}, {"member": "In(CH₃)₃(g) → In(CH₃)₂* + CH₃*", "note": "A path with no barrier was found."}, {"member": "InCl₃(g) → InCl₂* + Cl*", "note": "A path with no barrier was found."}, {"member": "NH₃(g) → NH₂* + H*", "r²SCAN+rVV10": -0.55, "CCSD(T) on a cluster": -0.3, "HSE06-D3(BJ)": -0.43, "rev-vdW-DF2": -0.42, "RPBE": 0.03, "ωB97M-V on a cluster": -0.32}, {"member": "P(SiH₃)₃(g) → P(SiH₃)₂* + SiH₃*", "r²SCAN+rVV10": -1.07, "CCSD(T) on a cluster": -1.07, "HSE06-D3(BJ)": -1.36, "rev-vdW-DF2": -1.0, "RPBE": 0.06, "ωB97M-V on a cluster": -1.03}, {"member": "PCl₃(g) → PCl₂* + Cl*", "note": "A path with no barrier was found."}, {"member": "PH₂C(CH₃)₃(g) → PHC(CH₃)₃* + H*", "r²SCAN+rVV10": -0.85, "CCSD(T) on a cluster": -0.6, "HSE06-D3(BJ)": -0.9, "rev-vdW-DF2": -0.7, "RPBE": 0.09, "ωB97M-V on a cluster": -0.5}, {"member": "PH₂C(CH₃)₃(g) → PH₂* + C(CH₃)₃*", "note": "No path was found."}, {"member": "PH₃(g) → PH₂* + H*", "r²SCAN+rVV10": -0.53, "CCSD(T) on a cluster": -0.27, "HSE06-D3(BJ)": -0.57, "rev-vdW-DF2": -0.39, "RPBE": 0.08, "ωB97M-V on a cluster": -0.21}, {"member": "Sb(CH₃)₃(g) → Sb(CH₃)₂* + CH₃*", "note": "The program warned of one of its states in RPBE.", "r²SCAN+rVV10": 0.29, "HSE06-D3(BJ)": 0.25, "rev-vdW-DF2": 0.6, "RPBE": 1.31}, {"member": "SbCl₃(g) → SbCl₂* + Cl*", "note": "A path with no barrier was found."}, {"member": "SbH₃(g) → SbH₂* + H*", "r²SCAN+rVV10": -0.42, "CCSD(T) on a cluster": -0.32, "HSE06-D3(BJ)": -0.52, "rev-vdW-DF2": -0.35, "RPBE": 0.09, "ωB97M-V on a cluster": -0.32}, {"member": "SiCl₄(g) → SiCl₃* + Cl*", "r²SCAN+rVV10": 0.02, "CCSD(T) on a cluster": 0.05, "HSE06-D3(BJ)": -0.17, "rev-vdW-DF2": -0.01, "RPBE": 0.83, "ωB97M-V on a cluster": -0.06}, {"member": "SiHCl₃(g) → SiCl₃* + H*", "r²SCAN+rVV10": 0.17, "CCSD(T) on a cluster": 0.27, "HSE06-D3(BJ)": 0.01, "rev-vdW-DF2": 0.21, "RPBE": 0.97, "ωB97M-V on a cluster": 0.19}, {"member": "SiHCl₃(g) → SiHCl₂* + Cl*", "r²SCAN+rVV10": -0.18, "CCSD(T) on a cluster": -0.14, "HSE06-D3(BJ)": -0.37, "rev-vdW-DF2": -0.17, "RPBE": 0.56, "ωB97M-V on a cluster": -0.27}, {"member": "SiH₂Cl₂(g) → SiHCl₂* + H*", "r²SCAN+rVV10": -0.13, "CCSD(T) on a cluster": 0.02, "HSE06-D3(BJ)": -0.26, "rev-vdW-DF2": -0.04, "RPBE": 0.6, "ωB97M-V on a cluster": -0.07}, {"member": "SiH₂Cl₂(g) → SiH₂Cl* + Cl*", "r²SCAN+rVV10": -0.34, "CCSD(T) on a cluster": -0.28, "HSE06-D3(BJ)": -0.5, "rev-vdW-DF2": -0.3, "RPBE": 0.33, "ωB97M-V on a cluster": -0.4}, {"member": "SiH₂I₂(g) → SiH₂I* + I*", "note": "A path with no barrier was found."}, {"member": "SiH₃CH₃(g) → SiH₂CH₃* + H*", "r²SCAN+rVV10": -0.15, "CCSD(T) on a cluster": 0.01, "HSE06-D3(BJ)": -0.24, "rev-vdW-DF2": -0.04, "RPBE": 0.47, "ωB97M-V on a cluster": -0.07}, {"member": "SiH₃CH₃(g) → SiH₃* + CH₃*", "r²SCAN+rVV10": 0.76, "CCSD(T) on a cluster": 0.94, "HSE06-D3(BJ)": 0.67, "rev-vdW-DF2": 0.84, "RPBE": 1.49, "ωB97M-V on a cluster": 0.83}, {"member": "SiH₃Cl(g) → SiH₂Cl* + H*", "r²SCAN+rVV10": -0.29, "CCSD(T) on a cluster": -0.11, "HSE06-D3(BJ)": -0.37, "rev-vdW-DF2": -0.17, "RPBE": 0.32, "ωB97M-V on a cluster": -0.18}, {"member": "SiH₃Cl(g) → SiH₃* + Cl*", "r²SCAN+rVV10": -0.27, "CCSD(T) on a cluster": -0.19, "HSE06-D3(BJ)": -0.4, "rev-vdW-DF2": -0.23, "RPBE": 0.37, "ωB97M-V on a cluster": -0.3}, {"member": "SiH₄(g) → SiH₃* + H*", "r²SCAN+rVV10": -0.03, "CCSD(T) on a cluster": 0.15, "HSE06-D3(BJ)": -0.1, "rev-vdW-DF2": 0.09, "RPBE": 0.48, "ωB97M-V on a cluster": 0.08}, {"member": "Si₂H₆(g) → SiH₃* + SiH₃*", "r²SCAN+rVV10": -0.11, "CCSD(T) on a cluster": 0.11, "HSE06-D3(BJ)": -0.24, "rev-vdW-DF2": -0.04, "RPBE": 0.63, "ωB97M-V on a cluster": 0.04}, {"member": "Si₂H₆(g) → Si₂H₅* + H*", "r²SCAN+rVV10": -0.21, "CCSD(T) on a cluster": -0.11, "HSE06-D3(BJ)": -0.37, "rev-vdW-DF2": -0.13, "RPBE": 0.47, "ωB97M-V on a cluster": -0.16}, {"member": "Si₃H₈(g) → SiH(SiH₃)₂* + H*", "r²SCAN+rVV10": -0.26, "CCSD(T) on a cluster": -0.21, "HSE06-D3(BJ)": -0.48, "rev-vdW-DF2": -0.22, "RPBE": 0.56, "ωB97M-V on a cluster": -0.24}, {"member": "Si₃H₈(g) → Si₂H₅* + SiH₃*", "note": "Its own record lists a doubt.", "r²SCAN+rVV10": -0.21, "CCSD(T) on a cluster": -0.07, "HSE06-D3(BJ)": -0.41, "rev-vdW-DF2": -0.16, "RPBE": 0.71, "ωB97M-V on a cluster": -0.12}, {"member": "Si₄H₁₀(g) → Si₂H₅* + Si₂H₅*", "note": "Its own record lists a doubt.", "r²SCAN+rVV10": -0.19, "CCSD(T) on a cluster": -0.1, "HSE06-D3(BJ)": -0.43, "rev-vdW-DF2": -0.17, "RPBE": 0.94, "ωB97M-V on a cluster": -0.14}, {"member": "SnCl₄(g) → SnCl₃* + Cl*", "note": "A path with no barrier was found."}, {"member": "SnH₄(g) → SnH₃* + H*", "r²SCAN+rVV10": -0.52, "CCSD(T) on a cluster": -0.46, "HSE06-D3(BJ)": -0.63, "rev-vdW-DF2": -0.4, "RPBE": 0.05, "ωB97M-V on a cluster": -0.49}], "agreement": {"margin": 0.03, "all methods but CCSD(T) on a cluster and RPBE and ωB97M-V on a cluster": {"on_each_member's_sign": {"agree": 36, "disagree": 2, "too_close_to_tell": 2}, "on_each_pair's_order": {"agree": 650, "disagree": 37, "too_close_to_tell": 93}}, "all methods": {"on_each_member's_sign": {"agree": 6, "disagree": 31, "too_close_to_tell": 3}, "on_each_pair's_order": {"agree": 544, "disagree": 147, "too_close_to_tell": 89}}, "HSE06-D3(BJ) against r²SCAN+rVV10": {"on_each_member's_sign": {"agree": 36, "disagree": 1, "too_close_to_tell": 3}, "on_each_pair's_order": {"agree": 671, "disagree": 20, "too_close_to_tell": 89}, "mean_difference": -0.104, "mean_absolute_difference_as_percent_of_the_mean_size": 26.9, "mean_absolute_difference_in_changes_between_members_as_percent_of_their_mean_size": 17.9}, "rev-vdW-DF2 against r²SCAN+rVV10": {"on_each_member's_sign": {"agree": 38, "disagree": 0, "too_close_to_tell": 2}, "on_each_pair's_order": {"agree": 696, "disagree": 6, "too_close_to_tell": 78}, "mean_difference": 0.077, "mean_absolute_difference_as_percent_of_the_mean_size": 18.6, "mean_absolute_difference_in_changes_between_members_as_percent_of_their_mean_size": 15.1}, "RPBE against r²SCAN+rVV10": {"on_each_member's_sign": {"agree": 8, "disagree": 28, "too_close_to_tell": 4}, "on_each_pair's_order": {"agree": 641, "disagree": 57, "too_close_to_tell": 82}, "mean_difference": 0.727, "mean_absolute_difference_as_percent_of_the_mean_size": 161.9, "mean_absolute_difference_in_changes_between_members_as_percent_of_their_mean_size": 36.7}, "CCSD(T) on a cluster against r²SCAN+rVV10": {"on_each_member's_sign": {"agree": 30, "disagree": 4, "too_close_to_tell": 5}, "on_each_pair's_order": {"agree": 650, "disagree": 24, "too_close_to_tell": 67}, "mean_difference": 0.128, "mean_absolute_difference_as_percent_of_the_mean_size": 28.8, "mean_absolute_difference_in_changes_between_members_as_percent_of_their_mean_size": 19.8}, "ωB97M-V on a cluster against r²SCAN+rVV10": {"on_each_member's_sign": {"agree": 33, "disagree": 3, "too_close_to_tell": 3}, "on_each_pair's_order": {"agree": 620, "disagree": 42, "too_close_to_tell": 79}, "mean_difference": 0.0841, "mean_absolute_difference_as_percent_of_the_mean_size": 24.8, "mean_absolute_difference_in_changes_between_members_as_percent_of_their_mean_size": 27.0}}}, {"quantity": "the adsorption energy, in eV", "methods_and_checks": ["Plane-wave PAW DFT on slabs in the DFT code, with no zero-point terms. A learned potential proposed the structures, r²SCAN+rVV10 converged them, and any other method is a single point on those. This sort of step missed our check against measurements. Against 3 measured activation energies of hydrides' and HCl's sticking on Si(001) and Ge(001), with zero-point terms added and the lowest of our mechanisms for each, r²SCAN+rVV10 was off by 0.33 eV on average (98% of their mean size), and too low in each. On the same structures the error was 0.26 eV (77%) in HSE06-D3(BJ), 0.21 eV (62%) in rev-vdW-DF2, 0.19 eV (57%) in RPBE. An apparent activation energy of sticking is only a rough measure of the saddle's energy from the gas. RPBE has no dispersion term, so can put a state that dispersion binds, as it does a large adsorbed molecule, far too high. The methods' agreement is therefore also counted without it. A value “on a cluster” is a hybrid's on the slab, corrected to the named method on a cluster that is cut from it, and so isn't independent of that hybrid's."], "members": [{"member": "Al(CH₃)₃(g) → Al(CH₃)₂* + CH₃*", "note": "Its own record lists a doubt.", "r²SCAN+rVV10": -0.81, "CCSD(T) on a cluster": -0.79, "HSE06-D3(BJ)": -0.9, "rev-vdW-DF2": -0.75, "RPBE": -0.03, "ωB97M-V on a cluster": -0.83}, {"member": "AsCl₃(g) → AsCl₂* + Cl*", "r²SCAN+rVV10": -0.54, "CCSD(T) on a cluster": -0.53, "HSE06-D3(BJ)": -0.72, "rev-vdW-DF2": -0.54, "RPBE": 0.18, "ωB97M-V on a cluster": -0.5}, {"member": "AsH₂C(CH₃)₃(g) → AsHC(CH₃)₃* + H*", "r²SCAN+rVV10": -1.25, "CCSD(T) on a cluster": -1.28, "HSE06-D3(BJ)": -1.49, "rev-vdW-DF2": -1.08, "RPBE": -0.25, "ωB97M-V on a cluster": -1.34}, {"member": "AsH₃(g) → AsH₂* + H*", "r²SCAN+rVV10": -0.83, "CCSD(T) on a cluster": -0.83, "HSE06-D3(BJ)": -1.01, "rev-vdW-DF2": -0.68, "RPBE": -0.19, "ωB97M-V on a cluster": -0.88}, {"member": "B(CH₃)₃(g) → B(CH₃)₂* + CH₃*", "r²SCAN+rVV10": -0.33, "CCSD(T) on a cluster": -0.36, "HSE06-D3(BJ)": -0.43, "rev-vdW-DF2": -0.35, "RPBE": 0.22, "ωB97M-V on a cluster": -0.38}, {"member": "BCl₃(g) → BCl₂* + Cl*", "note": "Its own record lists a doubt.", "r²SCAN+rVV10": -0.36, "CCSD(T) on a cluster": -0.4, "HSE06-D3(BJ)": -0.48, "rev-vdW-DF2": -0.36, "RPBE": 0.21, "ωB97M-V on a cluster": -0.46}, {"member": "B₂H₆(g) → BH₃* + BH₃(g)", "r²SCAN+rVV10": -0.34, "CCSD(T) on a cluster": -0.28, "HSE06-D3(BJ)": -0.42, "rev-vdW-DF2": -0.33, "RPBE": 0.17, "ωB97M-V on a cluster": -0.36}, {"member": "Ga(CH₃)₃(g) → Ga(CH₃)₂* + CH₃*", "note": "Its own record lists a doubt.", "r²SCAN+rVV10": -0.73, "CCSD(T) on a cluster": -0.7, "HSE06-D3(BJ)": -0.78, "rev-vdW-DF2": -0.66, "RPBE": 0.09, "ωB97M-V on a cluster": -0.71}, {"member": "Ga(C₂H₅)₃(g) → Ga(C₂H₅)₂* + C₂H₅*", "r²SCAN+rVV10": -1.11, "HSE06-D3(BJ)": -1.11, "rev-vdW-DF2": -1.01, "RPBE": 0.13, "ωB97M-V on a cluster": -0.92}, {"member": "GeCl₄(g) → GeCl₃* + Cl*", "r²SCAN+rVV10": -0.38, "CCSD(T) on a cluster": -0.46, "HSE06-D3(BJ)": -0.55, "rev-vdW-DF2": -0.39, "RPBE": 0.23, "ωB97M-V on a cluster": -0.51}, {"member": "GeH₃CH₃(g) → GeH₂CH₃* + H*", "r²SCAN+rVV10": -0.57, "CCSD(T) on a cluster": -0.52, "HSE06-D3(BJ)": -0.67, "rev-vdW-DF2": -0.52, "RPBE": 0.07, "ωB97M-V on a cluster": -0.6}, {"member": "GeH₃Cl(g) → GeH₃* + Cl*", "r²SCAN+rVV10": -0.54, "CCSD(T) on a cluster": -0.54, "HSE06-D3(BJ)": -0.65, "rev-vdW-DF2": -0.5, "RPBE": 0.13, "ωB97M-V on a cluster": -0.64}, {"member": "GeH₃C₄H₉(g) → GeH₂C₄H₉* + H*", "note": "Its own record lists a doubt.", "r²SCAN+rVV10": -0.68, "CCSD(T) on a cluster": -0.65, "HSE06-D3(BJ)": -0.81, "rev-vdW-DF2": -0.65, "RPBE": 0.2, "ωB97M-V on a cluster": -0.72}, {"member": "GeH₄(g) → GeH₃* + H*", "r²SCAN+rVV10": -0.39, "CCSD(T) on a cluster": -0.34, "HSE06-D3(BJ)": -0.49, "rev-vdW-DF2": -0.36, "RPBE": 0.11, "ωB97M-V on a cluster": -0.42}, {"member": "Ge₂H₆(g) → GeH₃* + GeH₃*", "note": "Its own record lists a doubt.", "r²SCAN+rVV10": -0.54, "CCSD(T) on a cluster": -0.51, "HSE06-D3(BJ)": -0.69, "rev-vdW-DF2": -0.51, "RPBE": 0.13, "ωB97M-V on a cluster": -0.59}, {"member": "Ge₂H₆(g) → Ge₂H₅* + H*", "note": "Its own record lists a doubt.", "r²SCAN+rVV10": -0.54, "CCSD(T) on a cluster": -0.53, "HSE06-D3(BJ)": -0.69, "rev-vdW-DF2": -0.52, "RPBE": 0.16, "ωB97M-V on a cluster": -0.6}, {"member": "H₂O(g) → OH* + H*", "r²SCAN+rVV10": -0.96, "CCSD(T) on a cluster": -0.85, "HSE06-D3(BJ)": -0.89, "rev-vdW-DF2": -0.84, "RPBE": -0.42, "ωB97M-V on a cluster": -0.97}, {"member": "H₂S(g) → SH* + H*", "r²SCAN+rVV10": -0.87, "CCSD(T) on a cluster": -0.8, "HSE06-D3(BJ)": -0.96, "rev-vdW-DF2": -0.8, "RPBE": -0.27, "ωB97M-V on a cluster": -0.89}, {"member": "H₂Se(g) → SeH* + H*", "r²SCAN+rVV10": -0.85, "CCSD(T) on a cluster": -0.81, "HSE06-D3(BJ)": -0.97, "rev-vdW-DF2": -0.78, "RPBE": -0.25, "ωB97M-V on a cluster": -0.87}, {"member": "In(CH₃)₃(g) → In(CH₃)₂* + CH₃*", "r²SCAN+rVV10": -0.83, "CCSD(T) on a cluster": -0.83, "HSE06-D3(BJ)": -0.9, "rev-vdW-DF2": -0.74, "RPBE": 0.06, "ωB97M-V on a cluster": -0.87}, {"member": "NH₃(g) → NH₂* + H*", "r²SCAN+rVV10": -1.57, "CCSD(T) on a cluster": -1.52, "HSE06-D3(BJ)": -1.59, "rev-vdW-DF2": -1.43, "RPBE": -0.96, "ωB97M-V on a cluster": -1.6}, {"member": "P(SiH₃)₃(g) → P(SiH₃)₂* + SiH₃*", "r²SCAN+rVV10": -1.17, "CCSD(T) on a cluster": -1.3, "HSE06-D3(BJ)": -1.54, "rev-vdW-DF2": -1.12, "RPBE": -0.02, "ωB97M-V on a cluster": -1.33}, {"member": "PCl₃(g) → PCl₂* + Cl*", "r²SCAN+rVV10": -0.67, "CCSD(T) on a cluster": -0.63, "HSE06-D3(BJ)": -0.84, "rev-vdW-DF2": -0.53, "RPBE": 0.31, "ωB97M-V on a cluster": -0.63}, {"member": "PH₂C(CH₃)₃(g) → PHC(CH₃)₃* + H*", "r²SCAN+rVV10": -1.57, "CCSD(T) on a cluster": -1.55, "HSE06-D3(BJ)": -1.77, "rev-vdW-DF2": -1.4, "RPBE": -0.52, "ωB97M-V on a cluster": -1.59}, {"member": "PH₃(g) → PH₂* + H*", "r²SCAN+rVV10": -1.12, "CCSD(T) on a cluster": -1.06, "HSE06-D3(BJ)": -1.24, "rev-vdW-DF2": -0.97, "RPBE": -0.47, "ωB97M-V on a cluster": -1.09}, {"member": "Sb(CH₃)₃(g) → Sb(CH₃)₂* + CH₃*", "r²SCAN+rVV10": -1.34, "CCSD(T) on a cluster": -1.39, "HSE06-D3(BJ)": -1.58, "rev-vdW-DF2": -1.15, "RPBE": -0.32, "ωB97M-V on a cluster": -1.42}, {"member": "SbH₃(g) → SbH₂* + H*", "r²SCAN+rVV10": -0.53, "CCSD(T) on a cluster": -0.53, "HSE06-D3(BJ)": -0.68, "rev-vdW-DF2": -0.5, "RPBE": 0.01, "ωB97M-V on a cluster": -0.58}, {"member": "SiCl₄(g) → SiCl₃* + Cl*", "r²SCAN+rVV10": -0.35, "CCSD(T) on a cluster": -0.43, "HSE06-D3(BJ)": -0.52, "rev-vdW-DF2": -0.36, "RPBE": 0.21, "ωB97M-V on a cluster": -0.48}, {"member": "SiHCl₃(g) → SiCl₃* + H*", "r²SCAN+rVV10": -0.37, "CCSD(T) on a cluster": -0.45, "HSE06-D3(BJ)": -0.56, "rev-vdW-DF2": -0.38, "RPBE": 0.29, "ωB97M-V on a cluster": -0.48}, {"member": "SiHCl₃(g) → SiHCl₂* + Cl*", "r²SCAN+rVV10": -0.37, "CCSD(T) on a cluster": -0.43, "HSE06-D3(BJ)": -0.54, "rev-vdW-DF2": -0.38, "RPBE": 0.22, "ωB97M-V on a cluster": -0.5}, {"member": "SiH₂Cl₂(g) → SiHCl₂* + H*", "r²SCAN+rVV10": -0.4, "CCSD(T) on a cluster": -0.4, "HSE06-D3(BJ)": -0.57, "rev-vdW-DF2": -0.39, "RPBE": 0.24, "ωB97M-V on a cluster": -0.47}, {"member": "SiH₂Cl₂(g) → SiH₂Cl* + Cl*", "r²SCAN+rVV10": -0.39, "CCSD(T) on a cluster": -0.39, "HSE06-D3(BJ)": -0.52, "rev-vdW-DF2": -0.39, "RPBE": 0.22, "ωB97M-V on a cluster": -0.5}, {"member": "SiH₂I₂(g) → SiH₂I* + I*", "r²SCAN+rVV10": -0.67, "CCSD(T) on a cluster": -0.72, "HSE06-D3(BJ)": -0.93, "rev-vdW-DF2": -0.63, "RPBE": 0.1, "ωB97M-V on a cluster": -0.78}, {"member": "SiH₃CH₃(g) → SiH₂CH₃* + H*", "r²SCAN+rVV10": -0.51, "CCSD(T) on a cluster": -0.47, "HSE06-D3(BJ)": -0.61, "rev-vdW-DF2": -0.46, "RPBE": 0.1, "ωB97M-V on a cluster": -0.55}, {"member": "SiH₃CH₃(g) → SiH₃* + CH₃*", "r²SCAN+rVV10": -0.53, "CCSD(T) on a cluster": -0.48, "HSE06-D3(BJ)": -0.62, "rev-vdW-DF2": -0.48, "RPBE": 0.11, "ωB97M-V on a cluster": -0.57}, {"member": "SiH₃Cl(g) → SiH₂Cl* + H*", "r²SCAN+rVV10": -0.45, "CCSD(T) on a cluster": -0.39, "HSE06-D3(BJ)": -0.57, "rev-vdW-DF2": -0.41, "RPBE": 0.12, "ωB97M-V on a cluster": -0.47}, {"member": "SiH₃Cl(g) → SiH₃* + Cl*", "r²SCAN+rVV10": -0.4, "CCSD(T) on a cluster": -0.39, "HSE06-D3(BJ)": -0.51, "rev-vdW-DF2": -0.39, "RPBE": 0.21, "ωB97M-V on a cluster": -0.5}, {"member": "SiH₄(g) → SiH₃* + H*", "r²SCAN+rVV10": -0.36, "CCSD(T) on a cluster": -0.32, "HSE06-D3(BJ)": -0.46, "rev-vdW-DF2": -0.33, "RPBE": 0.14, "ωB97M-V on a cluster": -0.4}, {"member": "Si₂H₆(g) → SiH₃* + SiH₃*", "r²SCAN+rVV10": -0.47, "CCSD(T) on a cluster": -0.45, "HSE06-D3(BJ)": -0.63, "rev-vdW-DF2": -0.45, "RPBE": 0.19, "ωB97M-V on a cluster": -0.54}, {"member": "Si₂H₆(g) → Si₂H₅* + H*", "r²SCAN+rVV10": -0.51, "CCSD(T) on a cluster": -0.51, "HSE06-D3(BJ)": -0.65, "rev-vdW-DF2": -0.48, "RPBE": 0.19, "ωB97M-V on a cluster": -0.57}, {"member": "Si₃H₈(g) → SiH(SiH₃)₂* + H*", "r²SCAN+rVV10": -0.62, "CCSD(T) on a cluster": -0.65, "HSE06-D3(BJ)": -0.84, "rev-vdW-DF2": -0.61, "RPBE": 0.24, "ωB97M-V on a cluster": -0.73}, {"member": "Si₃H₈(g) → Si₂H₅* + SiH₃*", "note": "Its own record lists a doubt.", "r²SCAN+rVV10": -0.62, "CCSD(T) on a cluster": -0.65, "HSE06-D3(BJ)": -0.84, "rev-vdW-DF2": -0.61, "RPBE": 0.24, "ωB97M-V on a cluster": -0.73}, {"member": "Si₄H₁₀(g) → Si₂H₅* + Si₂H₅*", "note": "Its own record lists a doubt.", "r²SCAN+rVV10": -0.71, "CCSD(T) on a cluster": -0.8, "HSE06-D3(BJ)": -1.01, "rev-vdW-DF2": -0.72, "RPBE": 0.38, "ωB97M-V on a cluster": -0.87}, {"member": "SnH₄(g) → SnH₃* + H*", "r²SCAN+rVV10": -0.61, "CCSD(T) on a cluster": -0.6, "HSE06-D3(BJ)": -0.72, "rev-vdW-DF2": -0.53, "RPBE": -0.02, "ωB97M-V on a cluster": -0.64}], "agreement": {"margin": 0.03, "all methods but CCSD(T) on a cluster and RPBE and ωB97M-V on a cluster": {"on_each_member's_sign": {"agree": 44, "disagree": 0}, "on_each_pair's_order": {"agree": 783, "disagree": 22, "too_close_to_tell": 141}}, "all methods": {"on_each_member's_sign": {"agree": 9, "disagree": 31, "too_close_to_tell": 4}, "on_each_pair's_order": {"agree": 545, "disagree": 207, "too_close_to_tell": 194}}, "HSE06-D3(BJ) against r²SCAN+rVV10": {"on_each_member's_sign": {"agree": 44, "disagree": 0}, "on_each_pair's_order": {"agree": 807, "disagree": 15, "too_close_to_tell": 124}, "mean_difference": -0.141, "mean_absolute_difference_as_percent_of_the_mean_size": 21.3, "mean_absolute_difference_in_changes_between_members_as_percent_of_their_mean_size": 23.8}, "rev-vdW-DF2 against r²SCAN+rVV10": {"on_each_member's_sign": {"agree": 44, "disagree": 0}, "on_each_pair's_order": {"agree": 804, "disagree": 4, "too_close_to_tell": 138}, "mean_difference": 0.052, "mean_absolute_difference_as_percent_of_the_mean_size": 8.2, "mean_absolute_difference_in_changes_between_members_as_percent_of_their_mean_size": 17.8}, "RPBE against r²SCAN+rVV10": {"on_each_member's_sign": {"agree": 9, "disagree": 31, "too_close_to_tell": 4}, "on_each_pair's_order": {"agree": 610, "disagree": 135, "too_close_to_tell": 201}, "mean_difference": 0.719, "mean_absolute_difference_as_percent_of_the_mean_size": 106.4, "mean_absolute_difference_in_changes_between_members_as_percent_of_their_mean_size": 57.4}, "ωB97M-V on a cluster against r²SCAN+rVV10": {"on_each_member's_sign": {"agree": 44, "disagree": 0}, "on_each_pair's_order": {"agree": 799, "disagree": 8, "too_close_to_tell": 139}, "mean_difference": -0.0527, "mean_absolute_difference_as_percent_of_the_mean_size": 9.9, "mean_absolute_difference_in_changes_between_members_as_percent_of_their_mean_size": 18.8}, "CCSD(T) on a cluster against r²SCAN+rVV10": {"on_each_member's_sign": {"agree": 43, "disagree": 0}, "on_each_pair's_order": {"agree": 761, "disagree": 7, "too_close_to_tell": 135}, "mean_difference": 0.00302, "mean_absolute_difference_as_percent_of_the_mean_size": 5.9, "mean_absolute_difference_in_changes_between_members_as_percent_of_their_mean_size": 16.4}}}, {"quantity": "the reaction energy, in eV", "methods_and_checks": [{"for": ["Al(CH₃)₃(g) → Al(CH₃)₂* + CH₃*", "AlCl₃(g) → AlCl₂* + Cl*", "AsCl₃(g) → AsCl₂* + Cl*", "AsH₂C(CH₃)₃(g) → AsHC(CH₃)₃* + H*", "AsH₃(g) → AsH₂* + H*", "B(CH₃)₃(g) → B(CH₃)₂* + CH₃*", "BCl₃(g) → BCl₂* + Cl*", "BH₃(g) → BH₂* + H*", "B₂H₆(g) → BH₃* + BH₃(g)", "Ga(CH₃)₃(g) → Ga(CH₃)₂* + CH₃*", "Ga(C₂H₅)₃(g) → Ga(C₂H₅)₂* + C₂H₅*", "GaCl₃(g) → GaCl₂* + Cl*", "GeCl₄(g) → GeCl₃* + Cl*", "GeH₃CH₃(g) → GeH₂CH₃* + H*", "GeH₃Cl(g) → GeH₃* + Cl*", "GeH₃C₄H₉(g) → GeH₂C₄H₉* + H*", "GeH₄(g) → GeH₃* + H*", "Ge₂H₆(g) → GeH₃* + GeH₃*", "Ge₂H₆(g) → Ge₂H₅* + H*", "H₂O(g) → OH* + H*", "H₂S(g) → SH* + H*", "H₂Se(g) → SeH* + H*", "In(CH₃)₃(g) → In(CH₃)₂* + CH₃*", "InCl₃(g) → InCl₂* + Cl*", "NH₃(g) → NH₂* + H*", "P(SiH₃)₃(g) → P(SiH₃)₂* + SiH₃*", "PCl₃(g) → PCl₂* + Cl*", "PH₂C(CH₃)₃(g) → PHC(CH₃)₃* + H*", "PH₃(g) → PH₂* + H*", "Sb(CH₃)₃(g) → Sb(CH₃)₂* + CH₃*", "SbCl₃(g) → SbCl₂* + Cl*", "SbH₃(g) → SbH₂* + H*", "SiCl₄(g) → SiCl₃* + Cl*", "SiHCl₃(g) → SiCl₃* + H*", "SiHCl₃(g) → SiHCl₂* + Cl*", "SiH₂Cl₂(g) → SiHCl₂* + H*", "SiH₂Cl₂(g) → SiH₂Cl* + Cl*", "SiH₂I₂(g) → SiH₂I* + I*", "SiH₃CH₃(g) → SiH₂CH₃* + H*", "SiH₃CH₃(g) → SiH₃* + CH₃*", "SiH₃Cl(g) → SiH₂Cl* + H*", "SiH₃Cl(g) → SiH₃* + Cl*", "SiH₄(g) → SiH₃* + H*", "Si₂H₆(g) → SiH₃* + SiH₃*", "Si₂H₆(g) → Si₂H₅* + H*", "Si₃H₈(g) → SiH(SiH₃)₂* + H*", "Si₃H₈(g) → Si₂H₅* + SiH₃*", "Si₄H₁₀(g) → Si₂H₅* + Si₂H₅*", "SnCl₄(g) → SnCl₃* + Cl*", "SnH₄(g) → SnH₃* + H*"], "about": "Plane-wave PAW DFT on slabs in the DFT code, with no zero-point terms. A learned potential proposed the structures, r²SCAN+rVV10 converged them, and any other method is a single point on those. This sort of step missed our check against measurements. Against 3 measured activation energies of hydrides' and HCl's sticking on Si(001) and Ge(001), with zero-point terms added and the lowest of our mechanisms for each, r²SCAN+rVV10 was off by 0.33 eV on average (98% of their mean size), and too low in each. On the same structures the error was 0.26 eV (77%) in HSE06-D3(BJ), 0.21 eV (62%) in rev-vdW-DF2, 0.19 eV (57%) in RPBE. An apparent activation energy of sticking is only a rough measure of the saddle's energy from the gas. RPBE has no dispersion term, so can put a state that dispersion binds, as it does a large adsorbed molecule, far too high. The methods' agreement is therefore also counted without it. A value “on a cluster” is a hybrid's on the slab, corrected to the named method on a cluster that is cut from it, and so isn't independent of that hybrid's."}, {"for": ["PH₂C(CH₃)₃(g) → PH₂* + C(CH₃)₃*"], "about": "Plane-wave PAW DFT on slabs in the DFT code, with no zero-point terms. A learned potential proposed the structures, r²SCAN+rVV10 converged them, and any other method is a single point on those. This sort of step missed our check against measurements. Against 3 measured activation energies of hydrides' and HCl's sticking on Si(001) and Ge(001), with zero-point terms added and the lowest of our mechanisms for each, r²SCAN+rVV10 was off by 0.33 eV on average (98% of their mean size), and too low in each. On the same structures the error was 0.26 eV (77%) in HSE06-D3(BJ), 0.21 eV (62%) in rev-vdW-DF2, 0.19 eV (57%) in RPBE. An apparent activation energy of sticking is only a rough measure of the saddle's energy from the gas. RPBE has no dispersion term, so can put a state that dispersion binds, as it does a large adsorbed molecule, far too high. The methods' agreement is therefore also counted without it."}], "members": [{"member": "Al(CH₃)₃(g) → Al(CH₃)₂* + CH₃*", "note": "Its own record lists a doubt.", "r²SCAN+rVV10": -2.67, "CCSD(T) on a cluster": -2.72, "HSE06-D3(BJ)": -2.81, "rev-vdW-DF2": -2.45, "RPBE": -1.62, "ωB97M-V on a cluster": -2.68}, {"member": "AlCl₃(g) → AlCl₂* + Cl*", "note": "Its own record lists a doubt.", "r²SCAN+rVV10": -2.11, "CCSD(T) on a cluster": -2.17, "HSE06-D3(BJ)": -2.32, "rev-vdW-DF2": -1.96, "RPBE": -1.17, "ωB97M-V on a cluster": -2.2}, {"member": "AsCl₃(g) → AsCl₂* + Cl*", "r²SCAN+rVV10": -3.14, "CCSD(T) on a cluster": -3.34, "HSE06-D3(BJ)": -3.34, "rev-vdW-DF2": -2.87, "RPBE": -1.88, "ωB97M-V on a cluster": -3.31}, {"member": "AsH₂C(CH₃)₃(g) → AsHC(CH₃)₃* + H*", "r²SCAN+rVV10": -2.71, "HSE06-D3(BJ)": -2.85, "rev-vdW-DF2": -2.48, "RPBE": -1.64}, {"member": "AsH₃(g) → AsH₂* + H*", "r²SCAN+rVV10": -2.64, "HSE06-D3(BJ)": -2.73, "rev-vdW-DF2": -2.4, "RPBE": -1.91}, {"member": "B(CH₃)₃(g) → B(CH₃)₂* + CH₃*", "r²SCAN+rVV10": -1.97, "CCSD(T) on a cluster": -2.02, "HSE06-D3(BJ)": -2.05, "rev-vdW-DF2": -1.77, "RPBE": -0.93, "ωB97M-V on a cluster": -2.01}, {"member": "BCl₃(g) → BCl₂* + Cl*", "note": "Its own record lists a doubt.", "r²SCAN+rVV10": -2.32, "CCSD(T) on a cluster": -2.4, "HSE06-D3(BJ)": -2.42, "rev-vdW-DF2": -2.11, "RPBE": -1.27, "ωB97M-V on a cluster": -2.41}, {"member": "BH₃(g) → BH₂* + H*", "note": "Its own record lists a doubt.", "r²SCAN+rVV10": -2.23, "CCSD(T) on a cluster": -2.1, "HSE06-D3(BJ)": -2.18, "rev-vdW-DF2": -2.01, "RPBE": -1.67, "ωB97M-V on a cluster": -2.12}, {"member": "B₂H₆(g) → BH₃* + BH₃(g)", "r²SCAN+rVV10": 0.2, "CCSD(T) on a cluster": 0.18, "HSE06-D3(BJ)": 0.26, "rev-vdW-DF2": 0.33, "RPBE": 0.56, "ωB97M-V on a cluster": 0.18}, {"member": "Ga(CH₃)₃(g) → Ga(CH₃)₂* + CH₃*", "note": "Its own record lists a doubt.", "r²SCAN+rVV10": -2.88, "CCSD(T) on a cluster": -2.92, "HSE06-D3(BJ)": -3.0, "rev-vdW-DF2": -2.64, "RPBE": -1.78, "ωB97M-V on a cluster": -2.92}, {"member": "Ga(C₂H₅)₃(g) → Ga(C₂H₅)₂* + C₂H₅*", "r²SCAN+rVV10": -3.16, "HSE06-D3(BJ)": -3.27, "rev-vdW-DF2": -2.9, "RPBE": -1.67, "ωB97M-V on a cluster": -3.21}, {"member": "GaCl₃(g) → GaCl₂* + Cl*", "r²SCAN+rVV10": -2.85, "CCSD(T) on a cluster": -2.91, "HSE06-D3(BJ)": -3.01, "rev-vdW-DF2": -2.67, "RPBE": -1.83, "ωB97M-V on a cluster": -2.96}, {"member": "GeCl₄(g) → GeCl₃* + Cl*", "r²SCAN+rVV10": -2.99, "CCSD(T) on a cluster": -3.06, "HSE06-D3(BJ)": -3.16, "rev-vdW-DF2": -2.83, "RPBE": -1.75, "ωB97M-V on a cluster": -3.11}, {"member": "GeH₃CH₃(g) → GeH₂CH₃* + H*", "r²SCAN+rVV10": -2.55, "HSE06-D3(BJ)": -2.64, "rev-vdW-DF2": -2.32, "RPBE": -1.75}, {"member": "GeH₃Cl(g) → GeH₃* + Cl*", "r²SCAN+rVV10": -2.81, "CCSD(T) on a cluster": -2.88, "HSE06-D3(BJ)": -2.92, "rev-vdW-DF2": -2.58, "RPBE": -1.85, "ωB97M-V on a cluster": -2.88}, {"member": "GeH₃C₄H₉(g) → GeH₂C₄H₉* + H*", "note": "Its own record lists a doubt.", "r²SCAN+rVV10": -2.69, "HSE06-D3(BJ)": -2.81, "rev-vdW-DF2": -2.47, "RPBE": -1.64}, {"member": "GeH₄(g) → GeH₃* + H*", "r²SCAN+rVV10": -2.5, "CCSD(T) on a cluster": -2.53, "HSE06-D3(BJ)": -2.58, "rev-vdW-DF2": -2.26, "RPBE": -1.79, "ωB97M-V on a cluster": -2.53}, {"member": "Ge₂H₆(g) → GeH₃* + GeH₃*", "note": "Its own record lists a doubt.", "r²SCAN+rVV10": -2.57, "HSE06-D3(BJ)": -2.77, "rev-vdW-DF2": -2.33, "RPBE": -1.48}, {"member": "Ge₂H₆(g) → Ge₂H₅* + H*", "note": "Its own record lists a doubt.", "r²SCAN+rVV10": -2.65, "HSE06-D3(BJ)": -2.78, "rev-vdW-DF2": -2.42, "RPBE": -1.78}, {"member": "H₂O(g) → OH* + H*", "r²SCAN+rVV10": -2.91, "CCSD(T) on a cluster": -2.82, "HSE06-D3(BJ)": -2.73, "rev-vdW-DF2": -2.63, "RPBE": -2.25, "ωB97M-V on a cluster": -2.87}, {"member": "H₂S(g) → SH* + H*", "r²SCAN+rVV10": -2.79, "CCSD(T) on a cluster": -2.77, "HSE06-D3(BJ)": -2.79, "rev-vdW-DF2": -2.54, "RPBE": -2.08, "ωB97M-V on a cluster": -2.81}, {"member": "H₂Se(g) → SeH* + H*", "r²SCAN+rVV10": -2.89, "CCSD(T) on a cluster": -2.92, "HSE06-D3(BJ)": -2.94, "rev-vdW-DF2": -2.63, "RPBE": -2.15, "ωB97M-V on a cluster": -2.94}, {"member": "In(CH₃)₃(g) → In(CH₃)₂* + CH₃*", "r²SCAN+rVV10": -3.27, "CCSD(T) on a cluster": -3.3, "HSE06-D3(BJ)": -3.38, "rev-vdW-DF2": -2.98, "RPBE": -2.04, "ωB97M-V on a cluster": -3.29}, {"member": "InCl₃(g) → InCl₂* + Cl*", "r²SCAN+rVV10": -3.09, "CCSD(T) on a cluster": -3.17, "HSE06-D3(BJ)": -3.27, "rev-vdW-DF2": -2.88, "RPBE": -2.02, "ωB97M-V on a cluster": -3.21}, {"member": "NH₃(g) → NH₂* + H*", "r²SCAN+rVV10": -2.51, "CCSD(T) on a cluster": -2.47, "HSE06-D3(BJ)": -2.4, "rev-vdW-DF2": -2.25, "RPBE": -1.83, "ωB97M-V on a cluster": -2.51}, {"member": "P(SiH₃)₃(g) → P(SiH₃)₂* + SiH₃*", "r²SCAN+rVV10": -2.39, "HSE06-D3(BJ)": -2.75, "rev-vdW-DF2": -2.22, "RPBE": -0.98}, {"member": "PCl₃(g) → PCl₂* + Cl*", "r²SCAN+rVV10": -3.08, "CCSD(T) on a cluster": -3.24, "HSE06-D3(BJ)": -3.25, "rev-vdW-DF2": -2.82, "RPBE": -1.84, "ωB97M-V on a cluster": -3.21}, {"member": "PH₂C(CH₃)₃(g) → PHC(CH₃)₃* + H*", "r²SCAN+rVV10": -2.55, "HSE06-D3(BJ)": -2.66, "rev-vdW-DF2": -2.33, "RPBE": -1.48}, {"member": "PH₂C(CH₃)₃(g) → PH₂* + C(CH₃)₃*", "r²SCAN+rVV10": -2.04, "HSE06-D3(BJ)": -2.24, "rev-vdW-DF2": -1.81, "RPBE": -0.54}, {"member": "PH₃(g) → PH₂* + H*", "r²SCAN+rVV10": -2.45, "CCSD(T) on a cluster": -2.46, "HSE06-D3(BJ)": -2.51, "rev-vdW-DF2": -2.21, "RPBE": -1.73, "ωB97M-V on a cluster": -2.46}, {"member": "Sb(CH₃)₃(g) → Sb(CH₃)₂* + CH₃*", "r²SCAN+rVV10": -2.92, "HSE06-D3(BJ)": -3.15, "rev-vdW-DF2": -2.68, "RPBE": -1.69}, {"member": "SbCl₃(g) → SbCl₂* + Cl*", "r²SCAN+rVV10": -2.9, "CCSD(T) on a cluster": -3.1, "HSE06-D3(BJ)": -3.17, "rev-vdW-DF2": -2.67, "RPBE": -1.67, "ωB97M-V on a cluster": -3.1}, {"member": "SbH₃(g) → SbH₂* + H*", "r²SCAN+rVV10": -2.78, "CCSD(T) on a cluster": -2.88, "HSE06-D3(BJ)": -2.93, "rev-vdW-DF2": -2.53, "RPBE": -2.01, "ωB97M-V on a cluster": -2.86}, {"member": "SiCl₄(g) → SiCl₃* + Cl*", "r²SCAN+rVV10": -2.26, "CCSD(T) on a cluster": -2.35, "HSE06-D3(BJ)": -2.47, "rev-vdW-DF2": -2.12, "RPBE": -1.09, "ωB97M-V on a cluster": -2.37}, {"member": "SiHCl₃(g) → SiCl₃* + H*", "r²SCAN+rVV10": -2.28, "CCSD(T) on a cluster": -2.32, "HSE06-D3(BJ)": -2.43, "rev-vdW-DF2": -2.1, "RPBE": -1.3, "ωB97M-V on a cluster": -2.34}, {"member": "SiHCl₃(g) → SiHCl₂* + Cl*", "r²SCAN+rVV10": -2.38, "CCSD(T) on a cluster": -2.47, "HSE06-D3(BJ)": -2.59, "rev-vdW-DF2": -2.21, "RPBE": -1.28, "ωB97M-V on a cluster": -2.48}, {"member": "SiH₂Cl₂(g) → SiHCl₂* + H*", "r²SCAN+rVV10": -2.45, "CCSD(T) on a cluster": -2.49, "HSE06-D3(BJ)": -2.58, "rev-vdW-DF2": -2.24, "RPBE": -1.54, "ωB97M-V on a cluster": -2.49}, {"member": "SiH₂Cl₂(g) → SiH₂Cl* + Cl*", "r²SCAN+rVV10": -2.4, "HSE06-D3(BJ)": -2.57, "rev-vdW-DF2": -2.22, "RPBE": -1.44}, {"member": "SiH₂I₂(g) → SiH₂I* + I*", "r²SCAN+rVV10": -2.7, "CCSD(T) on a cluster": -2.9, "HSE06-D3(BJ)": -3.02, "rev-vdW-DF2": -2.49, "RPBE": -1.47, "ωB97M-V on a cluster": -2.9}, {"member": "SiH₃CH₃(g) → SiH₂CH₃* + H*", "r²SCAN+rVV10": -2.4, "CCSD(T) on a cluster": -2.41, "HSE06-D3(BJ)": -2.5, "rev-vdW-DF2": -2.18, "RPBE": -1.63, "ωB97M-V on a cluster": -2.41}, {"member": "SiH₃CH₃(g) → SiH₃* + CH₃*", "r²SCAN+rVV10": -2.33, "CCSD(T) on a cluster": -2.38, "HSE06-D3(BJ)": -2.46, "rev-vdW-DF2": -2.13, "RPBE": -1.43, "ωB97M-V on a cluster": -2.37}, {"member": "SiH₃Cl(g) → SiH₂Cl* + H*", "r²SCAN+rVV10": -2.42, "CCSD(T) on a cluster": -2.43, "HSE06-D3(BJ)": -2.52, "rev-vdW-DF2": -2.19, "RPBE": -1.63, "ωB97M-V on a cluster": -2.43}, {"member": "SiH₃Cl(g) → SiH₃* + Cl*", "r²SCAN+rVV10": -2.41, "CCSD(T) on a cluster": -2.43, "HSE06-D3(BJ)": -2.54, "rev-vdW-DF2": -2.21, "RPBE": -1.52, "ωB97M-V on a cluster": -2.44}, {"member": "SiH₄(g) → SiH₃* + H*", "r²SCAN+rVV10": -2.36, "CCSD(T) on a cluster": -2.35, "HSE06-D3(BJ)": -2.44, "rev-vdW-DF2": -2.13, "RPBE": -1.68, "ωB97M-V on a cluster": -2.35}, {"member": "Si₂H₆(g) → SiH₃* + SiH₃*", "r²SCAN+rVV10": -2.56, "CCSD(T) on a cluster": -2.66, "HSE06-D3(BJ)": -2.76, "rev-vdW-DF2": -2.34, "RPBE": -1.51, "ωB97M-V on a cluster": -2.66}, {"member": "Si₂H₆(g) → Si₂H₅* + H*", "r²SCAN+rVV10": -2.51, "HSE06-D3(BJ)": -2.64, "rev-vdW-DF2": -2.29, "RPBE": -1.68}, {"member": "Si₃H₈(g) → SiH(SiH₃)₂* + H*", "r²SCAN+rVV10": -2.58, "CCSD(T) on a cluster": -2.66, "HSE06-D3(BJ)": -2.77, "rev-vdW-DF2": -2.36, "RPBE": -1.52, "ωB97M-V on a cluster": -2.65}, {"member": "Si₃H₈(g) → Si₂H₅* + SiH₃*", "note": "Its own record lists a doubt.", "r²SCAN+rVV10": -2.63, "HSE06-D3(BJ)": -2.88, "rev-vdW-DF2": -2.42, "RPBE": -1.4}, {"member": "Si₄H₁₀(g) → Si₂H₅* + Si₂H₅*", "note": "Its own record lists a doubt.", "r²SCAN+rVV10": -2.68, "HSE06-D3(BJ)": -2.99, "rev-vdW-DF2": -2.49, "RPBE": -1.28}, {"member": "SnCl₄(g) → SnCl₃* + Cl*", "r²SCAN+rVV10": -3.17, "CCSD(T) on a cluster": -3.26, "HSE06-D3(BJ)": -3.38, "rev-vdW-DF2": -2.99, "RPBE": -1.89, "ωB97M-V on a cluster": -3.31}, {"member": "SnH₄(g) → SnH₃* + H*", "r²SCAN+rVV10": -2.7, "CCSD(T) on a cluster": -2.77, "HSE06-D3(BJ)": -2.8, "rev-vdW-DF2": -2.45, "RPBE": -1.94, "ωB97M-V on a cluster": -2.75}], "agreement": {"margin": 0.03, "all methods but CCSD(T) on a cluster and RPBE and ωB97M-V on a cluster": {"on_each_member's_sign": {"agree": 51, "disagree": 0}, "on_each_pair's_order": {"agree": 1090, "disagree": 53, "too_close_to_tell": 132}}, "all methods": {"on_each_member's_sign": {"agree": 51, "disagree": 0}, "on_each_pair's_order": {"agree": 803, "disagree": 329, "too_close_to_tell": 143}}, "HSE06-D3(BJ) against r²SCAN+rVV10": {"on_each_member's_sign": {"agree": 51, "disagree": 0}, "on_each_pair's_order": {"agree": 1096, "disagree": 53, "too_close_to_tell": 126}, "mean_difference": -0.135, "mean_absolute_difference_as_percent_of_the_mean_size": 5.8, "mean_absolute_difference_in_changes_between_members_as_percent_of_their_mean_size": 23.8}, "rev-vdW-DF2 against r²SCAN+rVV10": {"on_each_member's_sign": {"agree": 51, "disagree": 0}, "on_each_pair's_order": {"agree": 1168, "disagree": 2, "too_close_to_tell": 105}, "mean_difference": 0.219, "mean_absolute_difference_as_percent_of_the_mean_size": 8.5, "mean_absolute_difference_in_changes_between_members_as_percent_of_their_mean_size": 8.7}, "RPBE against r²SCAN+rVV10": {"on_each_member's_sign": {"agree": 51, "disagree": 0}, "on_each_pair's_order": {"agree": 913, "disagree": 223, "too_close_to_tell": 139}, "mean_difference": 0.993, "mean_absolute_difference_as_percent_of_the_mean_size": 38.5, "mean_absolute_difference_in_changes_between_members_as_percent_of_their_mean_size": 63.7}, "ωB97M-V on a cluster against r²SCAN+rVV10": {"on_each_member's_sign": {"agree": 37, "disagree": 0}, "on_each_pair's_order": {"agree": 603, "disagree": 6, "too_close_to_tell": 57}, "mean_difference": -0.0614, "mean_absolute_difference_as_percent_of_the_mean_size": 2.7, "mean_absolute_difference_in_changes_between_members_as_percent_of_their_mean_size": 13.7}, "CCSD(T) on a cluster against r²SCAN+rVV10": {"on_each_member's_sign": {"agree": 36, "disagree": 0}, "on_each_pair's_order": {"agree": 567, "disagree": 10, "too_close_to_tell": 53}, "mean_difference": -0.0539, "mean_absolute_difference_as_percent_of_the_mean_size": 2.7, "mean_absolute_difference_in_changes_between_members_as_percent_of_their_mean_size": 14.6}}}]}